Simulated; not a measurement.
{"series": "Oxygen vacancies in amorphous oxides with In:M:Zn = 1:1:1", "what_changes": "the cation M, with the O that keeps every cation fully oxidised, and the cells' size and rate of cooling where the members' names differ in them. Size alone can do as much as a cation, since In-rich cells of 60 metal atoms quenched 2 to 3% denser than those of 72. Films of In, Ga and Zn alone, but for In₂O₃ in its smaller cells, were quenched by another version of the learned potential", "about": "These values are gathered from the members' own records, and the series may have further members that aren't given here. A pair of members is compared in the methods that have both. The methods disagree on it if two put it in opposite orders, each by more than any stated margin, and it's otherwise too close to tell if one is within that margin. Signs are counted likewise. A percentage is null where the mean size is within the margin. Agreement between methods doesn't show that they're right.", "quantities": [{"quantity": "the share of sites that aren't at charge +2 with the Fermi level at the conduction edge, before any hop, in %", "methods_and_checks": [{"for": ["In:Ga:Zn = 1:1:1, in cells of 168 atoms, cooled at 10 K/ps"], "about": "Plane-wave PAW DFT, in periodic amorphous cells of about 72 metal atoms that a learned potential quenched and r²SCAN relaxed. r²SCAN found the structures, and the hybrids are single points there. DD-PBE0 has 1/ε∞ of exact exchange, and HISS is a double range-separated hybrid. \"HSE06, relaxed\" is no single point, but has each structure converged again in HSE06. At each charge DFT relaxed starting structures about the site, and for a full shell that stayed there a learned potential proposed more. The lowest form at the site was taken, which needn't be the lowest in the cell. Where hops were searched, it then settled, step by step, into any lower minimum that it reaches with its electrons kept, either over less than 0.2 eV or, if that minimum is no hop away, by a way no higher than its lowest hop. Values are for the settled form unless they say otherwise. A vacancy lies at that O site of the perfect film which is left over when all O are matched to those by the least movement, so it can move while trapped electrons stay on some of the same metals. An ionised one often settles at another site, and its main level then includes that move. Annealing, which wasn't done, would let an ionised one find lower sites and the glass close up further about it, and so raise its levels. A formation energy has the Fermi level at the conduction edge, counts O from ½O₂ and H from ½H₂ at rest, and has Kumagai and Oba's correction for a charge's images. A level (q/q′) is the Fermi level at which those charges tie. Levels are counted from the same method's conduction edge in the perfect cell, with its atoms at rest, so a negative one is in the gap and a positive one in the band. A site that traps nothing in r²SCAN counts as a donor in the hybrids too, in which no search was made. From each method's conduction edge, 29 levels lay on average 0.57 eV higher in r²SCAN than in the RPA with G₀W₀'s edge, and 0.40 higher in HSE06 (19 and 14% of G₀W₀'s gap). DD-PBE0's and HISS's differed from the RPA's by 2 and 5% of it (root mean squares), though their gaps are 17% wider. In a larger sample r²SCAN's offset from the RPA was about 60% greater in Ga₂O₃ than in In-rich films, and HSE06's 35% (from seven and eight levels), so both probably understate a fall in levels with Ga. Shallow forms may ionise in a larger cell, and are commonest in films with little Ga. We found no measured thermodynamic level or formation energy of this defect in an amorphous film, so those and their trends with composition are unchecked. In crystalline ZnO, each method makes the vacancy deep, with no stable +1 charge, as is observed. Its filled level's depth there was 32% (1.0 eV) less than its absorption peak's energy in HSE06, which misses our bar of 0.8 eV, and 9 to 11% less in DD-PBE0 and HISS. With no bar set, 53 neutral vacancies' filled levels in amorphous InGaZnO₄ were compared with the mean optical depths of states in two sorts of transistor, which were put down to vacancies only by comparison with DFT. On average HSE06's were 17 and 31% too shallow, DD-PBE0's 36 and 13% too deep, and HISS's within 15%. HSE06's gap of amorphous InGaZnO₄ is 21% under measured ones, and DD-PBE0's and HISS's are 8 to 9% over."}, {"for": ["In:Sn:Zn = 1:1:1, in cells of 150 atoms, cooled at 30 K/ps"], "about": "Plane-wave PAW DFT, in periodic amorphous cells of 52 to 72 metal atoms that a learned potential quenched and r²SCAN relaxed. r²SCAN found the structures, and the hybrids are single points there. DD-PBE0 has 1/ε∞ of exact exchange, and HISS is a double range-separated hybrid. \"HSE06, relaxed\" is no single point, but has each structure converged again in HSE06. At each charge DFT relaxed starting structures about the site, and for a full shell that stayed there a learned potential proposed more. The lowest form at the site was taken, which needn't be the lowest in the cell. Where hops were searched, it then settled, step by step, into any lower minimum that it reaches with its electrons kept, either over less than 0.2 eV or, if that minimum is no hop away, by a way no higher than its lowest hop. Values are for the settled form unless they say otherwise. A vacancy lies at that O site of the perfect film which is left over when all O are matched to those by the least movement, so it can move while trapped electrons stay on some of the same metals. An ionised one often settles at another site, and its main level then includes that move. Annealing, which wasn't done, would let an ionised one find lower sites and the glass close up further about it, and so raise its levels. Where no other start held two electrons, some moved metals or an O by 1 to 3 Å to make room for them, and how fast such a form arises is unknown. A formation energy has the Fermi level at the conduction edge, counts O from ½O₂ and H from ½H₂ at rest, and has Kumagai and Oba's correction for a charge's images. A level (q/q′) is the Fermi level at which those charges tie. Levels are counted from the same method's conduction edge in the perfect cell, with its atoms at rest, so a negative one is in the gap and a positive one in the band. A site that traps nothing in r²SCAN counts as a donor in the hybrids too, in which no search was made. A random sample of defects was repeated, across some tens of amorphous oxides of In or Sn with various other cations. From each method's conduction edge, 136 levels lay on average 0.53 eV higher in r²SCAN than in the RPA with G₀W₀'s edge, and 0.38 higher in HSE06 (20 and 14% of G₀W₀'s gap). DD-PBE0's and HISS's differed from the RPA's by 2 and 4% of it (root mean squares), though their gaps are 19 and 23% wider. None of those was a one-electron level, or that of a hydroxyl's own search. Shallow forms may ionise in a larger cell. Nothing that this method gives for defects in this film has been checked against measurements. Against six measured amorphous oxides with Sn or Mg, HSE06's gaps were on average 31% too narrow, and HISS's and DD-PBE0's 12 and 15% off (root mean squares). What follows is of the same method in oxides of In, Ga and Zn alone. We found no measured thermodynamic level or formation energy of this defect in an amorphous film, so those and their trends with composition are unchecked. In crystalline ZnO, each method makes the vacancy deep, with no stable +1 charge, as is observed. Its filled level's depth there was 32% (1.0 eV) less than its absorption peak's energy in HSE06, which misses our bar of 0.8 eV, and 9 to 11% less in DD-PBE0 and HISS. With no bar set, 53 neutral vacancies' filled levels in amorphous InGaZnO₄ were compared with the mean optical depths of states in two sorts of transistor, which were put down to vacancies only by comparison with DFT. On average HSE06's were 17 and 31% too shallow, DD-PBE0's 36 and 13% too deep, and HISS's within 15%. HSE06's gap of amorphous InGaZnO₄ is 21% under measured ones, and DD-PBE0's and HISS's are 8 to 9% over."}], "members": [{"member": "In:Ga:Zn = 1:1:1, in cells of 168 atoms, cooled at 10 K/ps", "note": "Of 64 sites.", "r²SCAN": 14.0, "HSE06": 34.0, "DD-PBE0": 73.0, "HISS": 59.0}, {"member": "In:Sn:Zn = 1:1:1, in cells of 150 atoms, cooled at 30 K/ps", "note": "Of 24 sites.", "r²SCAN": 8.0, "HSE06": 21.0, "DD-PBE0": 29.0, "HISS": 29.0}], "agreement": {"margin": 14.0, "all methods": {"on_each_member's_sign": {"agree": 0, "disagree": 0, "too_close_to_tell": 2}, "on_each_pair's_order": {"agree": 0, "disagree": 0, "too_close_to_tell": 1}}, "HSE06 against r²SCAN": {"on_each_member's_sign": {"agree": 0, "disagree": 0, "too_close_to_tell": 2}, "on_each_pair's_order": {"agree": 0, "disagree": 0, "too_close_to_tell": 1}, "mean_difference": 16.5, "mean_absolute_difference_as_percent_of_the_mean_size": null, "mean_absolute_difference_in_changes_between_members_as_percent_of_their_mean_size": null}, "DD-PBE0 against r²SCAN": {"on_each_member's_sign": {"agree": 0, "disagree": 0, "too_close_to_tell": 2}, "on_each_pair's_order": {"agree": 0, "disagree": 0, "too_close_to_tell": 1}, "mean_difference": 40.0, "mean_absolute_difference_as_percent_of_the_mean_size": null, "mean_absolute_difference_in_changes_between_members_as_percent_of_their_mean_size": null}, "HISS against r²SCAN": {"on_each_member's_sign": {"agree": 0, "disagree": 0, "too_close_to_tell": 2}, "on_each_pair's_order": {"agree": 0, "disagree": 0, "too_close_to_tell": 1}, "mean_difference": 33.0, "mean_absolute_difference_as_percent_of_the_mean_size": null, "mean_absolute_difference_in_changes_between_members_as_percent_of_their_mean_size": null}}}, {"quantity": "the mean over sites of the level (+2/0) from the conduction edge, in eV", "methods_and_checks": [{"for": ["In:Ga:Zn = 1:1:1, in cells of 168 atoms, cooled at 10 K/ps"], "about": "Plane-wave PAW DFT, in periodic amorphous cells of about 72 metal atoms that a learned potential quenched and r²SCAN relaxed. r²SCAN found the structures, and the hybrids are single points there. DD-PBE0 has 1/ε∞ of exact exchange, and HISS is a double range-separated hybrid. \"HSE06, relaxed\" is no single point, but has each structure converged again in HSE06. At each charge DFT relaxed starting structures about the site, and for a full shell that stayed there a learned potential proposed more. The lowest form at the site was taken, which needn't be the lowest in the cell. Where hops were searched, it then settled, step by step, into any lower minimum that it reaches with its electrons kept, either over less than 0.2 eV or, if that minimum is no hop away, by a way no higher than its lowest hop. Values are for the settled form unless they say otherwise. A vacancy lies at that O site of the perfect film which is left over when all O are matched to those by the least movement, so it can move while trapped electrons stay on some of the same metals. An ionised one often settles at another site, and its main level then includes that move. Annealing, which wasn't done, would let an ionised one find lower sites and the glass close up further about it, and so raise its levels. A formation energy has the Fermi level at the conduction edge, counts O from ½O₂ and H from ½H₂ at rest, and has Kumagai and Oba's correction for a charge's images. A level (q/q′) is the Fermi level at which those charges tie. Levels are counted from the same method's conduction edge in the perfect cell, with its atoms at rest, so a negative one is in the gap and a positive one in the band. A site that has no such form, as one that traps nothing, has no value. Two sites of a cell that give the same values, as where they lead to one form, count once. The methods share their sites, so they can agree on a difference that is only the sites' scatter, and the margin is only about one standard error of a difference. From each method's conduction edge, 29 levels lay on average 0.57 eV higher in r²SCAN than in the RPA with G₀W₀'s edge, and 0.40 higher in HSE06 (19 and 14% of G₀W₀'s gap). DD-PBE0's and HISS's differed from the RPA's by 2 and 5% of it (root mean squares), though their gaps are 17% wider. In a larger sample r²SCAN's offset from the RPA was about 60% greater in Ga₂O₃ than in In-rich films, and HSE06's 35% (from seven and eight levels), so both probably understate a fall in levels with Ga. Shallow forms may ionise in a larger cell, and are commonest in films with little Ga. We found no measured thermodynamic level or formation energy of this defect in an amorphous film, so those and their trends with composition are unchecked. In crystalline ZnO, each method makes the vacancy deep, with no stable +1 charge, as is observed. Its filled level's depth there was 32% (1.0 eV) less than its absorption peak's energy in HSE06, which misses our bar of 0.8 eV, and 9 to 11% less in DD-PBE0 and HISS. With no bar set, 53 neutral vacancies' filled levels in amorphous InGaZnO₄ were compared with the mean optical depths of states in two sorts of transistor, which were put down to vacancies only by comparison with DFT. On average HSE06's were 17 and 31% too shallow, DD-PBE0's 36 and 13% too deep, and HISS's within 15%. HSE06's gap of amorphous InGaZnO₄ is 21% under measured ones, and DD-PBE0's and HISS's are 8 to 9% over."}, {"for": ["In:Sn:Zn = 1:1:1, in cells of 150 atoms, cooled at 30 K/ps"], "about": "Plane-wave PAW DFT, in periodic amorphous cells of 52 to 72 metal atoms that a learned potential quenched and r²SCAN relaxed. r²SCAN found the structures, and the hybrids are single points there. DD-PBE0 has 1/ε∞ of exact exchange, and HISS is a double range-separated hybrid. \"HSE06, relaxed\" is no single point, but has each structure converged again in HSE06. At each charge DFT relaxed starting structures about the site, and for a full shell that stayed there a learned potential proposed more. The lowest form at the site was taken, which needn't be the lowest in the cell. Where hops were searched, it then settled, step by step, into any lower minimum that it reaches with its electrons kept, either over less than 0.2 eV or, if that minimum is no hop away, by a way no higher than its lowest hop. Values are for the settled form unless they say otherwise. A vacancy lies at that O site of the perfect film which is left over when all O are matched to those by the least movement, so it can move while trapped electrons stay on some of the same metals. An ionised one often settles at another site, and its main level then includes that move. Annealing, which wasn't done, would let an ionised one find lower sites and the glass close up further about it, and so raise its levels. Where no other start held two electrons, some moved metals or an O by 1 to 3 Å to make room for them, and how fast such a form arises is unknown. A formation energy has the Fermi level at the conduction edge, counts O from ½O₂ and H from ½H₂ at rest, and has Kumagai and Oba's correction for a charge's images. A level (q/q′) is the Fermi level at which those charges tie. Levels are counted from the same method's conduction edge in the perfect cell, with its atoms at rest, so a negative one is in the gap and a positive one in the band. A site that has no such form, as one that traps nothing, has no value. Two sites of a cell that give the same values, as where they lead to one form, count once. The methods share their sites, so they can agree on a difference that is only the sites' scatter, and the margin is only about one standard error of a difference. A random sample of defects was repeated, across some tens of amorphous oxides of In or Sn with various other cations. From each method's conduction edge, 136 levels lay on average 0.53 eV higher in r²SCAN than in the RPA with G₀W₀'s edge, and 0.38 higher in HSE06 (20 and 14% of G₀W₀'s gap). DD-PBE0's and HISS's differed from the RPA's by 2 and 4% of it (root mean squares), though their gaps are 19 and 23% wider. None of those was a one-electron level, or that of a hydroxyl's own search. Shallow forms may ionise in a larger cell. Nothing that this method gives for defects in this film has been checked against measurements. Against six measured amorphous oxides with Sn or Mg, HSE06's gaps were on average 31% too narrow, and HISS's and DD-PBE0's 12 and 15% off (root mean squares). What follows is of the same method in oxides of In, Ga and Zn alone. We found no measured thermodynamic level or formation energy of this defect in an amorphous film, so those and their trends with composition are unchecked. In crystalline ZnO, each method makes the vacancy deep, with no stable +1 charge, as is observed. Its filled level's depth there was 32% (1.0 eV) less than its absorption peak's energy in HSE06, which misses our bar of 0.8 eV, and 9 to 11% less in DD-PBE0 and HISS. With no bar set, 53 neutral vacancies' filled levels in amorphous InGaZnO₄ were compared with the mean optical depths of states in two sorts of transistor, which were put down to vacancies only by comparison with DFT. On average HSE06's were 17 and 31% too shallow, DD-PBE0's 36 and 13% too deep, and HISS's within 15%. HSE06's gap of amorphous InGaZnO₄ is 21% under measured ones, and DD-PBE0's and HISS's are 8 to 9% over."}], "members": [{"member": "In:Ga:Zn = 1:1:1, in cells of 168 atoms, cooled at 10 K/ps", "note": "Over 64 of 64 sites, with a standard error of about 0.04. At 6 of those 64 sites it rests on a form that is shallow in r²SCAN, with a filled level over the conduction edge or within 0.3 eV of it, and half or more of such forms ionised in a larger cell.", "r²SCAN": 0.36, "HSE06": 0.16, "DD-PBE0": -0.23, "HISS": -0.13, "HSE06, relaxed": 0.13}, {"member": "In:Sn:Zn = 1:1:1, in cells of 150 atoms, cooled at 30 K/ps", "note": "Over 20 of 24 sites, with a standard error of about 0.10. It leaves out the 1 at which r²SCAN traps nothing, and so is probably too deep for the film as a whole. At 8 of those 20 sites it rests on a form that is shallow in r²SCAN, with a filled level over the conduction edge or within 0.3 eV of it, and half or more of such forms ionised in a larger cell of an In–Ga–Zn oxide.", "r²SCAN": 0.57, "HSE06": 0.41, "DD-PBE0": 0.09, "HISS": 0.1, "HSE06, relaxed": 0.36}], "agreement": {"margin": 0.14, "all methods": {"on_each_member's_sign": {"agree": 0, "disagree": 1, "too_close_to_tell": 1}, "on_each_pair's_order": {"agree": 1, "disagree": 0}}, "HSE06 against r²SCAN": {"on_each_member's_sign": {"agree": 2, "disagree": 0}, "on_each_pair's_order": {"agree": 1, "disagree": 0}, "mean_difference": -0.18, "mean_absolute_difference_as_percent_of_the_mean_size": 38.7, "mean_absolute_difference_in_changes_between_members_as_percent_of_their_mean_size": 19.0}, "DD-PBE0 against r²SCAN": {"on_each_member's_sign": {"agree": 0, "disagree": 1, "too_close_to_tell": 1}, "on_each_pair's_order": {"agree": 1, "disagree": 0}, "mean_difference": -0.535, "mean_absolute_difference_as_percent_of_the_mean_size": 115.1, "mean_absolute_difference_in_changes_between_members_as_percent_of_their_mean_size": 52.4}, "HISS against r²SCAN": {"on_each_member's_sign": {"agree": 0, "disagree": 0, "too_close_to_tell": 2}, "on_each_pair's_order": {"agree": 1, "disagree": 0}, "mean_difference": -0.48, "mean_absolute_difference_as_percent_of_the_mean_size": 103.2, "mean_absolute_difference_in_changes_between_members_as_percent_of_their_mean_size": 9.5}, "HSE06, relaxed against r²SCAN": {"on_each_member's_sign": {"agree": 1, "disagree": 0, "too_close_to_tell": 1}, "on_each_pair's_order": {"agree": 1, "disagree": 0}, "mean_difference": -0.22, "mean_absolute_difference_as_percent_of_the_mean_size": 47.3, "mean_absolute_difference_in_changes_between_members_as_percent_of_their_mean_size": 9.5}}}, {"quantity": "the mean over sites of the level (+2/0) from the conduction edge once each charge has made the most downhill of its lowest few hops, if any, in eV", "methods_and_checks": [{"for": ["In:Ga:Zn = 1:1:1, in cells of 168 atoms, cooled at 10 K/ps"], "about": "Plane-wave PAW DFT, in periodic amorphous cells of about 72 metal atoms that a learned potential quenched and r²SCAN relaxed. r²SCAN found the structures, and the hybrids are single points there. DD-PBE0 has 1/ε∞ of exact exchange, and HISS is a double range-separated hybrid. \"HSE06, relaxed\" is no single point, but has each structure converged again in HSE06. At each charge DFT relaxed starting structures about the site, and for a full shell that stayed there a learned potential proposed more. The lowest form at the site was taken, which needn't be the lowest in the cell. Where hops were searched, it then settled, step by step, into any lower minimum that it reaches with its electrons kept, either over less than 0.2 eV or, if that minimum is no hop away, by a way no higher than its lowest hop. Values are for the settled form unless they say otherwise. A vacancy lies at that O site of the perfect film which is left over when all O are matched to those by the least movement, so it can move while trapped electrons stay on some of the same metals. An ionised one often settles at another site, and its main level then includes that move. Annealing, which wasn't done, would let an ionised one find lower sites and the glass close up further about it, and so raise its levels. A formation energy has the Fermi level at the conduction edge, counts O from ½O₂ and H from ½H₂ at rest, and has Kumagai and Oba's correction for a charge's images. A level (q/q′) is the Fermi level at which those charges tie. Levels are counted from the same method's conduction edge in the perfect cell, with its atoms at rest, so a negative one is in the gap and a positive one in the band. A site that has no such form, as one that traps nothing, has no value. Two sites of a cell that give the same values, as where they lead to one form, count once. The methods share their sites, so they can agree on a difference that is only the sites' scatter, and the margin is only about one standard error of a difference. From each method's conduction edge, 29 levels lay on average 0.57 eV higher in r²SCAN than in the RPA with G₀W₀'s edge, and 0.40 higher in HSE06 (19 and 14% of G₀W₀'s gap). DD-PBE0's and HISS's differed from the RPA's by 2 and 5% of it (root mean squares), though their gaps are 17% wider. In a larger sample r²SCAN's offset from the RPA was about 60% greater in Ga₂O₃ than in In-rich films, and HSE06's 35% (from seven and eight levels), so both probably understate a fall in levels with Ga. Shallow forms may ionise in a larger cell, and are commonest in films with little Ga. We found no measured thermodynamic level or formation energy of this defect in an amorphous film, so those and their trends with composition are unchecked. In crystalline ZnO, each method makes the vacancy deep, with no stable +1 charge, as is observed. Its filled level's depth there was 32% (1.0 eV) less than its absorption peak's energy in HSE06, which misses our bar of 0.8 eV, and 9 to 11% less in DD-PBE0 and HISS. With no bar set, 53 neutral vacancies' filled levels in amorphous InGaZnO₄ were compared with the mean optical depths of states in two sorts of transistor, which were put down to vacancies only by comparison with DFT. On average HSE06's were 17 and 31% too shallow, DD-PBE0's 36 and 13% too deep, and HISS's within 15%. HSE06's gap of amorphous InGaZnO₄ is 21% under measured ones, and DD-PBE0's and HISS's are 8 to 9% over."}, {"for": ["In:Sn:Zn = 1:1:1, in cells of 150 atoms, cooled at 30 K/ps"], "about": "Plane-wave PAW DFT, in periodic amorphous cells of 52 to 72 metal atoms that a learned potential quenched and r²SCAN relaxed. r²SCAN found the structures, and the hybrids are single points there. DD-PBE0 has 1/ε∞ of exact exchange, and HISS is a double range-separated hybrid. \"HSE06, relaxed\" is no single point, but has each structure converged again in HSE06. At each charge DFT relaxed starting structures about the site, and for a full shell that stayed there a learned potential proposed more. The lowest form at the site was taken, which needn't be the lowest in the cell. Where hops were searched, it then settled, step by step, into any lower minimum that it reaches with its electrons kept, either over less than 0.2 eV or, if that minimum is no hop away, by a way no higher than its lowest hop. Values are for the settled form unless they say otherwise. A vacancy lies at that O site of the perfect film which is left over when all O are matched to those by the least movement, so it can move while trapped electrons stay on some of the same metals. An ionised one often settles at another site, and its main level then includes that move. Annealing, which wasn't done, would let an ionised one find lower sites and the glass close up further about it, and so raise its levels. Where no other start held two electrons, some moved metals or an O by 1 to 3 Å to make room for them, and how fast such a form arises is unknown. A formation energy has the Fermi level at the conduction edge, counts O from ½O₂ and H from ½H₂ at rest, and has Kumagai and Oba's correction for a charge's images. A level (q/q′) is the Fermi level at which those charges tie. Levels are counted from the same method's conduction edge in the perfect cell, with its atoms at rest, so a negative one is in the gap and a positive one in the band. A site that has no such form, as one that traps nothing, has no value. Two sites of a cell that give the same values, as where they lead to one form, count once. The methods share their sites, so they can agree on a difference that is only the sites' scatter, and the margin is only about one standard error of a difference. A random sample of defects was repeated, across some tens of amorphous oxides of In or Sn with various other cations. From each method's conduction edge, 136 levels lay on average 0.53 eV higher in r²SCAN than in the RPA with G₀W₀'s edge, and 0.38 higher in HSE06 (20 and 14% of G₀W₀'s gap). DD-PBE0's and HISS's differed from the RPA's by 2 and 4% of it (root mean squares), though their gaps are 19 and 23% wider. None of those was a one-electron level, or that of a hydroxyl's own search. Shallow forms may ionise in a larger cell. Nothing that this method gives for defects in this film has been checked against measurements. Against six measured amorphous oxides with Sn or Mg, HSE06's gaps were on average 31% too narrow, and HISS's and DD-PBE0's 12 and 15% off (root mean squares). What follows is of the same method in oxides of In, Ga and Zn alone. We found no measured thermodynamic level or formation energy of this defect in an amorphous film, so those and their trends with composition are unchecked. In crystalline ZnO, each method makes the vacancy deep, with no stable +1 charge, as is observed. Its filled level's depth there was 32% (1.0 eV) less than its absorption peak's energy in HSE06, which misses our bar of 0.8 eV, and 9 to 11% less in DD-PBE0 and HISS. With no bar set, 53 neutral vacancies' filled levels in amorphous InGaZnO₄ were compared with the mean optical depths of states in two sorts of transistor, which were put down to vacancies only by comparison with DFT. On average HSE06's were 17 and 31% too shallow, DD-PBE0's 36 and 13% too deep, and HISS's within 15%. HSE06's gap of amorphous InGaZnO₄ is 21% under measured ones, and DD-PBE0's and HISS's are 8 to 9% over."}], "members": [{"member": "In:Ga:Zn = 1:1:1, in cells of 168 atoms, cooled at 10 K/ps", "note": "Over 60 of 64 sites, with a standard error of about 0.04. At 4 of those 60 sites it rests on a form that is shallow in r²SCAN, with a filled level over the conduction edge or within 0.3 eV of it, and half or more of such forms ionised in a larger cell.", "r²SCAN": 0.47, "HSE06": 0.27, "DD-PBE0": -0.13, "HISS": -0.04, "HSE06, relaxed": 0.24}, {"member": "In:Sn:Zn = 1:1:1, in cells of 150 atoms, cooled at 30 K/ps", "note": "Over 21 of 24 sites, with a standard error of about 0.08. It leaves out the 1 at which r²SCAN traps nothing, and so is probably too deep for the film as a whole. At 9 of those 21 sites it rests on a form that is shallow in r²SCAN, with a filled level over the conduction edge or within 0.3 eV of it, and half or more of such forms ionised in a larger cell of an In–Ga–Zn oxide.", "r²SCAN": 0.71, "HSE06": 0.54, "DD-PBE0": 0.22, "HISS": 0.22, "HSE06, relaxed": 0.5}], "agreement": {"margin": 0.11, "all methods": {"on_each_member's_sign": {"agree": 1, "disagree": 1}, "on_each_pair's_order": {"agree": 1, "disagree": 0}}, "HSE06 against r²SCAN": {"on_each_member's_sign": {"agree": 2, "disagree": 0}, "on_each_pair's_order": {"agree": 1, "disagree": 0}, "mean_difference": -0.185, "mean_absolute_difference_as_percent_of_the_mean_size": 31.4, "mean_absolute_difference_in_changes_between_members_as_percent_of_their_mean_size": 12.5}, "DD-PBE0 against r²SCAN": {"on_each_member's_sign": {"agree": 1, "disagree": 1}, "on_each_pair's_order": {"agree": 1, "disagree": 0}, "mean_difference": -0.545, "mean_absolute_difference_as_percent_of_the_mean_size": 92.4, "mean_absolute_difference_in_changes_between_members_as_percent_of_their_mean_size": 45.8}, "HISS against r²SCAN": {"on_each_member's_sign": {"agree": 1, "disagree": 0, "too_close_to_tell": 1}, "on_each_pair's_order": {"agree": 1, "disagree": 0}, "mean_difference": -0.5, "mean_absolute_difference_as_percent_of_the_mean_size": 84.7, "mean_absolute_difference_in_changes_between_members_as_percent_of_their_mean_size": 8.3}, "HSE06, relaxed against r²SCAN": {"on_each_member's_sign": {"agree": 2, "disagree": 0}, "on_each_pair's_order": {"agree": 1, "disagree": 0}, "mean_difference": -0.22, "mean_absolute_difference_as_percent_of_the_mean_size": 37.3, "mean_absolute_difference_in_changes_between_members_as_percent_of_their_mean_size": 8.3}}}, {"quantity": "the mean over sites of the level (+2/0) from the conduction edge with both charges at the chosen site, before any settling elsewhere, in eV", "methods_and_checks": [{"for": ["In:Ga:Zn = 1:1:1, in cells of 168 atoms, cooled at 10 K/ps"], "about": "Plane-wave PAW DFT, in periodic amorphous cells of about 72 metal atoms that a learned potential quenched and r²SCAN relaxed. r²SCAN found the structures, and the hybrids are single points there. DD-PBE0 has 1/ε∞ of exact exchange, and HISS is a double range-separated hybrid. \"HSE06, relaxed\" is no single point, but has each structure converged again in HSE06. At each charge DFT relaxed starting structures about the site, and for a full shell that stayed there a learned potential proposed more. The lowest form at the site was taken, which needn't be the lowest in the cell. Where hops were searched, it then settled, step by step, into any lower minimum that it reaches with its electrons kept, either over less than 0.2 eV or, if that minimum is no hop away, by a way no higher than its lowest hop. Values are for the settled form unless they say otherwise. A vacancy lies at that O site of the perfect film which is left over when all O are matched to those by the least movement, so it can move while trapped electrons stay on some of the same metals. An ionised one often settles at another site, and its main level then includes that move. Annealing, which wasn't done, would let an ionised one find lower sites and the glass close up further about it, and so raise its levels. A formation energy has the Fermi level at the conduction edge, counts O from ½O₂ and H from ½H₂ at rest, and has Kumagai and Oba's correction for a charge's images. A level (q/q′) is the Fermi level at which those charges tie. Levels are counted from the same method's conduction edge in the perfect cell, with its atoms at rest, so a negative one is in the gap and a positive one in the band. A site that has no such form, as one that traps nothing, has no value. Two sites of a cell that give the same values, as where they lead to one form, count once. The methods share their sites, so they can agree on a difference that is only the sites' scatter, and the margin is only about one standard error of a difference. From each method's conduction edge, 29 levels lay on average 0.57 eV higher in r²SCAN than in the RPA with G₀W₀'s edge, and 0.40 higher in HSE06 (19 and 14% of G₀W₀'s gap). DD-PBE0's and HISS's differed from the RPA's by 2 and 5% of it (root mean squares), though their gaps are 17% wider. In a larger sample r²SCAN's offset from the RPA was about 60% greater in Ga₂O₃ than in In-rich films, and HSE06's 35% (from seven and eight levels), so both probably understate a fall in levels with Ga. Shallow forms may ionise in a larger cell, and are commonest in films with little Ga. We found no measured thermodynamic level or formation energy of this defect in an amorphous film, so those and their trends with composition are unchecked. In crystalline ZnO, each method makes the vacancy deep, with no stable +1 charge, as is observed. Its filled level's depth there was 32% (1.0 eV) less than its absorption peak's energy in HSE06, which misses our bar of 0.8 eV, and 9 to 11% less in DD-PBE0 and HISS. With no bar set, 53 neutral vacancies' filled levels in amorphous InGaZnO₄ were compared with the mean optical depths of states in two sorts of transistor, which were put down to vacancies only by comparison with DFT. On average HSE06's were 17 and 31% too shallow, DD-PBE0's 36 and 13% too deep, and HISS's within 15%. HSE06's gap of amorphous InGaZnO₄ is 21% under measured ones, and DD-PBE0's and HISS's are 8 to 9% over."}, {"for": ["In:Sn:Zn = 1:1:1, in cells of 150 atoms, cooled at 30 K/ps"], "about": "Plane-wave PAW DFT, in periodic amorphous cells of 52 to 72 metal atoms that a learned potential quenched and r²SCAN relaxed. r²SCAN found the structures, and the hybrids are single points there. DD-PBE0 has 1/ε∞ of exact exchange, and HISS is a double range-separated hybrid. \"HSE06, relaxed\" is no single point, but has each structure converged again in HSE06. At each charge DFT relaxed starting structures about the site, and for a full shell that stayed there a learned potential proposed more. The lowest form at the site was taken, which needn't be the lowest in the cell. Where hops were searched, it then settled, step by step, into any lower minimum that it reaches with its electrons kept, either over less than 0.2 eV or, if that minimum is no hop away, by a way no higher than its lowest hop. Values are for the settled form unless they say otherwise. A vacancy lies at that O site of the perfect film which is left over when all O are matched to those by the least movement, so it can move while trapped electrons stay on some of the same metals. An ionised one often settles at another site, and its main level then includes that move. Annealing, which wasn't done, would let an ionised one find lower sites and the glass close up further about it, and so raise its levels. Where no other start held two electrons, some moved metals or an O by 1 to 3 Å to make room for them, and how fast such a form arises is unknown. A formation energy has the Fermi level at the conduction edge, counts O from ½O₂ and H from ½H₂ at rest, and has Kumagai and Oba's correction for a charge's images. A level (q/q′) is the Fermi level at which those charges tie. Levels are counted from the same method's conduction edge in the perfect cell, with its atoms at rest, so a negative one is in the gap and a positive one in the band. A site that has no such form, as one that traps nothing, has no value. Two sites of a cell that give the same values, as where they lead to one form, count once. The methods share their sites, so they can agree on a difference that is only the sites' scatter, and the margin is only about one standard error of a difference. A random sample of defects was repeated, across some tens of amorphous oxides of In or Sn with various other cations. From each method's conduction edge, 136 levels lay on average 0.53 eV higher in r²SCAN than in the RPA with G₀W₀'s edge, and 0.38 higher in HSE06 (20 and 14% of G₀W₀'s gap). DD-PBE0's and HISS's differed from the RPA's by 2 and 4% of it (root mean squares), though their gaps are 19 and 23% wider. None of those was a one-electron level, or that of a hydroxyl's own search. Shallow forms may ionise in a larger cell. Nothing that this method gives for defects in this film has been checked against measurements. Against six measured amorphous oxides with Sn or Mg, HSE06's gaps were on average 31% too narrow, and HISS's and DD-PBE0's 12 and 15% off (root mean squares). What follows is of the same method in oxides of In, Ga and Zn alone. We found no measured thermodynamic level or formation energy of this defect in an amorphous film, so those and their trends with composition are unchecked. In crystalline ZnO, each method makes the vacancy deep, with no stable +1 charge, as is observed. Its filled level's depth there was 32% (1.0 eV) less than its absorption peak's energy in HSE06, which misses our bar of 0.8 eV, and 9 to 11% less in DD-PBE0 and HISS. With no bar set, 53 neutral vacancies' filled levels in amorphous InGaZnO₄ were compared with the mean optical depths of states in two sorts of transistor, which were put down to vacancies only by comparison with DFT. On average HSE06's were 17 and 31% too shallow, DD-PBE0's 36 and 13% too deep, and HISS's within 15%. HSE06's gap of amorphous InGaZnO₄ is 21% under measured ones, and DD-PBE0's and HISS's are 8 to 9% over."}], "members": [{"member": "In:Ga:Zn = 1:1:1, in cells of 168 atoms, cooled at 10 K/ps", "note": "Over 61 of 64 sites, with a standard error of about 0.04. At 6 of those 61 sites it rests on a form that is shallow in r²SCAN, with a filled level over the conduction edge or within 0.3 eV of it, and half or more of such forms ionised in a larger cell.", "r²SCAN": 0.19, "HSE06": -0.01, "DD-PBE0": -0.4, "HISS": -0.31, "HSE06, relaxed": -0.04}, {"member": "In:Sn:Zn = 1:1:1, in cells of 150 atoms, cooled at 30 K/ps", "note": "Over 20 of 24 sites, with a standard error of about 0.07. It leaves out the 1 at which r²SCAN traps nothing, and so is probably too deep for the film as a whole. At 9 of those 20 sites it rests on a form that is shallow in r²SCAN, with a filled level over the conduction edge or within 0.3 eV of it, and half or more of such forms ionised in a larger cell of an In–Ga–Zn oxide.", "r²SCAN": 0.27, "HSE06": 0.1, "DD-PBE0": -0.22, "HISS": -0.21, "HSE06, relaxed": 0.06}], "agreement": {"margin": 0.11, "all methods": {"on_each_member's_sign": {"agree": 0, "disagree": 2}, "on_each_pair's_order": {"agree": 0, "disagree": 0, "too_close_to_tell": 1}}, "HSE06 against r²SCAN": {"on_each_member's_sign": {"agree": 0, "disagree": 0, "too_close_to_tell": 2}, "on_each_pair's_order": {"agree": 0, "disagree": 0, "too_close_to_tell": 1}, "mean_difference": -0.185, "mean_absolute_difference_as_percent_of_the_mean_size": 80.4, "mean_absolute_difference_in_changes_between_members_as_percent_of_their_mean_size": null}, "DD-PBE0 against r²SCAN": {"on_each_member's_sign": {"agree": 0, "disagree": 2}, "on_each_pair's_order": {"agree": 0, "disagree": 0, "too_close_to_tell": 1}, "mean_difference": -0.54, "mean_absolute_difference_as_percent_of_the_mean_size": 234.8, "mean_absolute_difference_in_changes_between_members_as_percent_of_their_mean_size": null}, "HISS against r²SCAN": {"on_each_member's_sign": {"agree": 0, "disagree": 2}, "on_each_pair's_order": {"agree": 0, "disagree": 0, "too_close_to_tell": 1}, "mean_difference": -0.49, "mean_absolute_difference_as_percent_of_the_mean_size": 213.0, "mean_absolute_difference_in_changes_between_members_as_percent_of_their_mean_size": null}, "HSE06, relaxed against r²SCAN": {"on_each_member's_sign": {"agree": 0, "disagree": 0, "too_close_to_tell": 2}, "on_each_pair's_order": {"agree": 0, "disagree": 0, "too_close_to_tell": 1}, "mean_difference": -0.22, "mean_absolute_difference_as_percent_of_the_mean_size": 95.7, "mean_absolute_difference_in_changes_between_members_as_percent_of_their_mean_size": null}}}, {"quantity": "the mean over sites of the formation energy at charge +2, in eV", "methods_and_checks": [{"for": ["In:Ga:Zn = 1:1:1, in cells of 168 atoms, cooled at 10 K/ps"], "about": "Plane-wave PAW DFT, in periodic amorphous cells of about 72 metal atoms that a learned potential quenched and r²SCAN relaxed. r²SCAN found the structures, and the hybrids are single points there. DD-PBE0 has 1/ε∞ of exact exchange, and HISS is a double range-separated hybrid. \"HSE06, relaxed\" is no single point, but has each structure converged again in HSE06. At each charge DFT relaxed starting structures about the site, and for a full shell that stayed there a learned potential proposed more. The lowest form at the site was taken, which needn't be the lowest in the cell. Where hops were searched, it then settled, step by step, into any lower minimum that it reaches with its electrons kept, either over less than 0.2 eV or, if that minimum is no hop away, by a way no higher than its lowest hop. Values are for the settled form unless they say otherwise. A vacancy lies at that O site of the perfect film which is left over when all O are matched to those by the least movement, so it can move while trapped electrons stay on some of the same metals. An ionised one often settles at another site, and its main level then includes that move. Annealing, which wasn't done, would let an ionised one find lower sites and the glass close up further about it, and so raise its levels. A formation energy has the Fermi level at the conduction edge, counts O from ½O₂ and H from ½H₂ at rest, and has Kumagai and Oba's correction for a charge's images. A level (q/q′) is the Fermi level at which those charges tie. Levels are counted from the same method's conduction edge in the perfect cell, with its atoms at rest, so a negative one is in the gap and a positive one in the band. A site that has no such form, as one that traps nothing, has no value. Two sites of a cell that give the same values, as where they lead to one form, count once. The methods share their sites, so they can agree on a difference that is only the sites' scatter, and the margin is only about one standard error of a difference. From each method's conduction edge, 29 levels lay on average 0.57 eV higher in r²SCAN than in the RPA with G₀W₀'s edge, and 0.40 higher in HSE06 (19 and 14% of G₀W₀'s gap). DD-PBE0's and HISS's differed from the RPA's by 2 and 5% of it (root mean squares), though their gaps are 17% wider. In a larger sample r²SCAN's offset from the RPA was about 60% greater in Ga₂O₃ than in In-rich films, and HSE06's 35% (from seven and eight levels), so both probably understate a fall in levels with Ga. Shallow forms may ionise in a larger cell, and are commonest in films with little Ga. We found no measured thermodynamic level or formation energy of this defect in an amorphous film, so those and their trends with composition are unchecked. In crystalline ZnO, each method makes the vacancy deep, with no stable +1 charge, as is observed. Its filled level's depth there was 32% (1.0 eV) less than its absorption peak's energy in HSE06, which misses our bar of 0.8 eV, and 9 to 11% less in DD-PBE0 and HISS. With no bar set, 53 neutral vacancies' filled levels in amorphous InGaZnO₄ were compared with the mean optical depths of states in two sorts of transistor, which were put down to vacancies only by comparison with DFT. On average HSE06's were 17 and 31% too shallow, DD-PBE0's 36 and 13% too deep, and HISS's within 15%. HSE06's gap of amorphous InGaZnO₄ is 21% under measured ones, and DD-PBE0's and HISS's are 8 to 9% over."}, {"for": ["In:Sn:Zn = 1:1:1, in cells of 150 atoms, cooled at 30 K/ps"], "about": "Plane-wave PAW DFT, in periodic amorphous cells of 52 to 72 metal atoms that a learned potential quenched and r²SCAN relaxed. r²SCAN found the structures, and the hybrids are single points there. DD-PBE0 has 1/ε∞ of exact exchange, and HISS is a double range-separated hybrid. \"HSE06, relaxed\" is no single point, but has each structure converged again in HSE06. At each charge DFT relaxed starting structures about the site, and for a full shell that stayed there a learned potential proposed more. The lowest form at the site was taken, which needn't be the lowest in the cell. Where hops were searched, it then settled, step by step, into any lower minimum that it reaches with its electrons kept, either over less than 0.2 eV or, if that minimum is no hop away, by a way no higher than its lowest hop. Values are for the settled form unless they say otherwise. A vacancy lies at that O site of the perfect film which is left over when all O are matched to those by the least movement, so it can move while trapped electrons stay on some of the same metals. An ionised one often settles at another site, and its main level then includes that move. Annealing, which wasn't done, would let an ionised one find lower sites and the glass close up further about it, and so raise its levels. Where no other start held two electrons, some moved metals or an O by 1 to 3 Å to make room for them, and how fast such a form arises is unknown. A formation energy has the Fermi level at the conduction edge, counts O from ½O₂ and H from ½H₂ at rest, and has Kumagai and Oba's correction for a charge's images. A level (q/q′) is the Fermi level at which those charges tie. Levels are counted from the same method's conduction edge in the perfect cell, with its atoms at rest, so a negative one is in the gap and a positive one in the band. A site that has no such form, as one that traps nothing, has no value. Two sites of a cell that give the same values, as where they lead to one form, count once. The methods share their sites, so they can agree on a difference that is only the sites' scatter, and the margin is only about one standard error of a difference. A random sample of defects was repeated, across some tens of amorphous oxides of In or Sn with various other cations. From each method's conduction edge, 136 levels lay on average 0.53 eV higher in r²SCAN than in the RPA with G₀W₀'s edge, and 0.38 higher in HSE06 (20 and 14% of G₀W₀'s gap). DD-PBE0's and HISS's differed from the RPA's by 2 and 4% of it (root mean squares), though their gaps are 19 and 23% wider. None of those was a one-electron level, or that of a hydroxyl's own search. Shallow forms may ionise in a larger cell. Nothing that this method gives for defects in this film has been checked against measurements. Against six measured amorphous oxides with Sn or Mg, HSE06's gaps were on average 31% too narrow, and HISS's and DD-PBE0's 12 and 15% off (root mean squares). What follows is of the same method in oxides of In, Ga and Zn alone. We found no measured thermodynamic level or formation energy of this defect in an amorphous film, so those and their trends with composition are unchecked. In crystalline ZnO, each method makes the vacancy deep, with no stable +1 charge, as is observed. Its filled level's depth there was 32% (1.0 eV) less than its absorption peak's energy in HSE06, which misses our bar of 0.8 eV, and 9 to 11% less in DD-PBE0 and HISS. With no bar set, 53 neutral vacancies' filled levels in amorphous InGaZnO₄ were compared with the mean optical depths of states in two sorts of transistor, which were put down to vacancies only by comparison with DFT. On average HSE06's were 17 and 31% too shallow, DD-PBE0's 36 and 13% too deep, and HISS's within 15%. HSE06's gap of amorphous InGaZnO₄ is 21% under measured ones, and DD-PBE0's and HISS's are 8 to 9% over."}], "members": [{"member": "In:Ga:Zn = 1:1:1, in cells of 168 atoms, cooled at 10 K/ps", "note": "Over 64 of 64 sites, with a standard error of about 0.08.", "r²SCAN": 2.97, "HSE06": 3.18, "DD-PBE0": 4.03, "HISS": 4.21, "HSE06, relaxed": 3.24}, {"member": "In:Sn:Zn = 1:1:1, in cells of 150 atoms, cooled at 30 K/ps", "note": "Over 22 of 24 sites, with a standard error of about 0.17.", "r²SCAN": 2.31, "HSE06": 2.43, "DD-PBE0": 3.11, "HISS": 3.51, "HSE06, relaxed": 2.51}], "agreement": {"margin": 0.25, "all methods": {"on_each_member's_sign": {"agree": 2, "disagree": 0}, "on_each_pair's_order": {"agree": 1, "disagree": 0}}, "HSE06 against r²SCAN": {"on_each_member's_sign": {"agree": 2, "disagree": 0}, "on_each_pair's_order": {"agree": 1, "disagree": 0}, "mean_difference": 0.165, "mean_absolute_difference_as_percent_of_the_mean_size": 6.3, "mean_absolute_difference_in_changes_between_members_as_percent_of_their_mean_size": 13.6}, "DD-PBE0 against r²SCAN": {"on_each_member's_sign": {"agree": 2, "disagree": 0}, "on_each_pair's_order": {"agree": 1, "disagree": 0}, "mean_difference": 0.93, "mean_absolute_difference_as_percent_of_the_mean_size": 35.2, "mean_absolute_difference_in_changes_between_members_as_percent_of_their_mean_size": 39.4}, "HISS against r²SCAN": {"on_each_member's_sign": {"agree": 2, "disagree": 0}, "on_each_pair's_order": {"agree": 1, "disagree": 0}, "mean_difference": 1.22, "mean_absolute_difference_as_percent_of_the_mean_size": 46.2, "mean_absolute_difference_in_changes_between_members_as_percent_of_their_mean_size": 6.1}, "HSE06, relaxed against r²SCAN": {"on_each_member's_sign": {"agree": 2, "disagree": 0}, "on_each_pair's_order": {"agree": 1, "disagree": 0}, "mean_difference": 0.235, "mean_absolute_difference_as_percent_of_the_mean_size": 8.9, "mean_absolute_difference_in_changes_between_members_as_percent_of_their_mean_size": 10.6}}}, {"quantity": "the mean over sites of the formation energy at charge 0, in eV", "methods_and_checks": [{"for": ["In:Ga:Zn = 1:1:1, in cells of 168 atoms, cooled at 10 K/ps"], "about": "Plane-wave PAW DFT, in periodic amorphous cells of about 72 metal atoms that a learned potential quenched and r²SCAN relaxed. r²SCAN found the structures, and the hybrids are single points there. DD-PBE0 has 1/ε∞ of exact exchange, and HISS is a double range-separated hybrid. \"HSE06, relaxed\" is no single point, but has each structure converged again in HSE06. At each charge DFT relaxed starting structures about the site, and for a full shell that stayed there a learned potential proposed more. The lowest form at the site was taken, which needn't be the lowest in the cell. Where hops were searched, it then settled, step by step, into any lower minimum that it reaches with its electrons kept, either over less than 0.2 eV or, if that minimum is no hop away, by a way no higher than its lowest hop. Values are for the settled form unless they say otherwise. A vacancy lies at that O site of the perfect film which is left over when all O are matched to those by the least movement, so it can move while trapped electrons stay on some of the same metals. An ionised one often settles at another site, and its main level then includes that move. Annealing, which wasn't done, would let an ionised one find lower sites and the glass close up further about it, and so raise its levels. A formation energy has the Fermi level at the conduction edge, counts O from ½O₂ and H from ½H₂ at rest, and has Kumagai and Oba's correction for a charge's images. A level (q/q′) is the Fermi level at which those charges tie. Levels are counted from the same method's conduction edge in the perfect cell, with its atoms at rest, so a negative one is in the gap and a positive one in the band. A site that has no such form, as one that traps nothing, has no value. Two sites of a cell that give the same values, as where they lead to one form, count once. The methods share their sites, so they can agree on a difference that is only the sites' scatter, and the margin is only about one standard error of a difference. From each method's conduction edge, 29 levels lay on average 0.57 eV higher in r²SCAN than in the RPA with G₀W₀'s edge, and 0.40 higher in HSE06 (19 and 14% of G₀W₀'s gap). DD-PBE0's and HISS's differed from the RPA's by 2 and 5% of it (root mean squares), though their gaps are 17% wider. In a larger sample r²SCAN's offset from the RPA was about 60% greater in Ga₂O₃ than in In-rich films, and HSE06's 35% (from seven and eight levels), so both probably understate a fall in levels with Ga. Shallow forms may ionise in a larger cell, and are commonest in films with little Ga. We found no measured thermodynamic level or formation energy of this defect in an amorphous film, so those and their trends with composition are unchecked. In crystalline ZnO, each method makes the vacancy deep, with no stable +1 charge, as is observed. Its filled level's depth there was 32% (1.0 eV) less than its absorption peak's energy in HSE06, which misses our bar of 0.8 eV, and 9 to 11% less in DD-PBE0 and HISS. With no bar set, 53 neutral vacancies' filled levels in amorphous InGaZnO₄ were compared with the mean optical depths of states in two sorts of transistor, which were put down to vacancies only by comparison with DFT. On average HSE06's were 17 and 31% too shallow, DD-PBE0's 36 and 13% too deep, and HISS's within 15%. HSE06's gap of amorphous InGaZnO₄ is 21% under measured ones, and DD-PBE0's and HISS's are 8 to 9% over."}, {"for": ["In:Sn:Zn = 1:1:1, in cells of 150 atoms, cooled at 30 K/ps"], "about": "Plane-wave PAW DFT, in periodic amorphous cells of 52 to 72 metal atoms that a learned potential quenched and r²SCAN relaxed. r²SCAN found the structures, and the hybrids are single points there. DD-PBE0 has 1/ε∞ of exact exchange, and HISS is a double range-separated hybrid. \"HSE06, relaxed\" is no single point, but has each structure converged again in HSE06. At each charge DFT relaxed starting structures about the site, and for a full shell that stayed there a learned potential proposed more. The lowest form at the site was taken, which needn't be the lowest in the cell. Where hops were searched, it then settled, step by step, into any lower minimum that it reaches with its electrons kept, either over less than 0.2 eV or, if that minimum is no hop away, by a way no higher than its lowest hop. Values are for the settled form unless they say otherwise. A vacancy lies at that O site of the perfect film which is left over when all O are matched to those by the least movement, so it can move while trapped electrons stay on some of the same metals. An ionised one often settles at another site, and its main level then includes that move. Annealing, which wasn't done, would let an ionised one find lower sites and the glass close up further about it, and so raise its levels. Where no other start held two electrons, some moved metals or an O by 1 to 3 Å to make room for them, and how fast such a form arises is unknown. A formation energy has the Fermi level at the conduction edge, counts O from ½O₂ and H from ½H₂ at rest, and has Kumagai and Oba's correction for a charge's images. A level (q/q′) is the Fermi level at which those charges tie. Levels are counted from the same method's conduction edge in the perfect cell, with its atoms at rest, so a negative one is in the gap and a positive one in the band. A site that has no such form, as one that traps nothing, has no value. Two sites of a cell that give the same values, as where they lead to one form, count once. The methods share their sites, so they can agree on a difference that is only the sites' scatter, and the margin is only about one standard error of a difference. A random sample of defects was repeated, across some tens of amorphous oxides of In or Sn with various other cations. From each method's conduction edge, 136 levels lay on average 0.53 eV higher in r²SCAN than in the RPA with G₀W₀'s edge, and 0.38 higher in HSE06 (20 and 14% of G₀W₀'s gap). DD-PBE0's and HISS's differed from the RPA's by 2 and 4% of it (root mean squares), though their gaps are 19 and 23% wider. None of those was a one-electron level, or that of a hydroxyl's own search. Shallow forms may ionise in a larger cell. Nothing that this method gives for defects in this film has been checked against measurements. Against six measured amorphous oxides with Sn or Mg, HSE06's gaps were on average 31% too narrow, and HISS's and DD-PBE0's 12 and 15% off (root mean squares). What follows is of the same method in oxides of In, Ga and Zn alone. We found no measured thermodynamic level or formation energy of this defect in an amorphous film, so those and their trends with composition are unchecked. In crystalline ZnO, each method makes the vacancy deep, with no stable +1 charge, as is observed. Its filled level's depth there was 32% (1.0 eV) less than its absorption peak's energy in HSE06, which misses our bar of 0.8 eV, and 9 to 11% less in DD-PBE0 and HISS. With no bar set, 53 neutral vacancies' filled levels in amorphous InGaZnO₄ were compared with the mean optical depths of states in two sorts of transistor, which were put down to vacancies only by comparison with DFT. On average HSE06's were 17 and 31% too shallow, DD-PBE0's 36 and 13% too deep, and HISS's within 15%. HSE06's gap of amorphous InGaZnO₄ is 21% under measured ones, and DD-PBE0's and HISS's are 8 to 9% over."}], "members": [{"member": "In:Ga:Zn = 1:1:1, in cells of 168 atoms, cooled at 10 K/ps", "note": "Over 64 of 64 sites, with a standard error of about 0.06. At 6 of those 64 sites it rests on a form that is shallow in r²SCAN, with a filled level over the conduction edge or within 0.3 eV of it, and half or more of such forms ionised in a larger cell.", "r²SCAN": 3.7, "HSE06": 3.5, "DD-PBE0": 3.57, "HISS": 3.94, "HSE06, relaxed": 3.5}, {"member": "In:Sn:Zn = 1:1:1, in cells of 150 atoms, cooled at 30 K/ps", "note": "Over 22 of 24 sites, with a standard error of about 0.09. At 10 of those 22 sites it rests on a form that is shallow in r²SCAN, with a filled level over the conduction edge or within 0.3 eV of it, and half or more of such forms ionised in a larger cell of an In–Ga–Zn oxide.", "r²SCAN": 3.54, "HSE06": 3.35, "DD-PBE0": 3.39, "HISS": 3.84, "HSE06, relaxed": 3.34}], "agreement": {"margin": 0.12, "all methods": {"on_each_member's_sign": {"agree": 2, "disagree": 0}, "on_each_pair's_order": {"agree": 0, "disagree": 0, "too_close_to_tell": 1}}, "HSE06 against r²SCAN": {"on_each_member's_sign": {"agree": 2, "disagree": 0}, "on_each_pair's_order": {"agree": 1, "disagree": 0}, "mean_difference": -0.195, "mean_absolute_difference_as_percent_of_the_mean_size": 5.4, "mean_absolute_difference_in_changes_between_members_as_percent_of_their_mean_size": 6.3}, "DD-PBE0 against r²SCAN": {"on_each_member's_sign": {"agree": 2, "disagree": 0}, "on_each_pair's_order": {"agree": 1, "disagree": 0}, "mean_difference": -0.14, "mean_absolute_difference_as_percent_of_the_mean_size": 3.9, "mean_absolute_difference_in_changes_between_members_as_percent_of_their_mean_size": 12.5}, "HISS against r²SCAN": {"on_each_member's_sign": {"agree": 2, "disagree": 0}, "on_each_pair's_order": {"agree": 0, "disagree": 0, "too_close_to_tell": 1}, "mean_difference": 0.27, "mean_absolute_difference_as_percent_of_the_mean_size": 7.5, "mean_absolute_difference_in_changes_between_members_as_percent_of_their_mean_size": 37.5}, "HSE06, relaxed against r²SCAN": {"on_each_member's_sign": {"agree": 2, "disagree": 0}, "on_each_pair's_order": {"agree": 1, "disagree": 0}, "mean_difference": -0.2, "mean_absolute_difference_as_percent_of_the_mean_size": 5.5, "mean_absolute_difference_in_changes_between_members_as_percent_of_their_mean_size": 0.0}}}, {"quantity": "the mean over sites of the trapped electrons' Kohn–Sham level, where it's the highest filled one, at charge 0, from the conduction edge, in eV", "methods_and_checks": [{"for": ["In:Ga:Zn = 1:1:1, in cells of 168 atoms, cooled at 10 K/ps"], "about": "Plane-wave PAW DFT, in periodic amorphous cells of about 72 metal atoms that a learned potential quenched and r²SCAN relaxed. r²SCAN found the structures, and the hybrids are single points there. DD-PBE0 has 1/ε∞ of exact exchange, and HISS is a double range-separated hybrid. \"HSE06, relaxed\" is no single point, but has each structure converged again in HSE06. At each charge DFT relaxed starting structures about the site, and for a full shell that stayed there a learned potential proposed more. The lowest form at the site was taken, which needn't be the lowest in the cell. Where hops were searched, it then settled, step by step, into any lower minimum that it reaches with its electrons kept, either over less than 0.2 eV or, if that minimum is no hop away, by a way no higher than its lowest hop. Values are for the settled form unless they say otherwise. A vacancy lies at that O site of the perfect film which is left over when all O are matched to those by the least movement, so it can move while trapped electrons stay on some of the same metals. An ionised one often settles at another site, and its main level then includes that move. Annealing, which wasn't done, would let an ionised one find lower sites and the glass close up further about it, and so raise its levels. A formation energy has the Fermi level at the conduction edge, counts O from ½O₂ and H from ½H₂ at rest, and has Kumagai and Oba's correction for a charge's images. A level (q/q′) is the Fermi level at which those charges tie. Levels are counted from the same method's conduction edge in the perfect cell, with its atoms at rest, so a negative one is in the gap and a positive one in the band. A site that has no such form, as one that traps nothing, has no value. Two sites of a cell that give the same values, as where they lead to one form, count once. The methods share their sites, so they can agree on a difference that is only the sites' scatter, and the margin is only about one standard error of a difference. From each method's conduction edge, 29 levels lay on average 0.57 eV higher in r²SCAN than in the RPA with G₀W₀'s edge, and 0.40 higher in HSE06 (19 and 14% of G₀W₀'s gap). DD-PBE0's and HISS's differed from the RPA's by 2 and 5% of it (root mean squares), though their gaps are 17% wider. In a larger sample r²SCAN's offset from the RPA was about 60% greater in Ga₂O₃ than in In-rich films, and HSE06's 35% (from seven and eight levels), so both probably understate a fall in levels with Ga. Shallow forms may ionise in a larger cell, and are commonest in films with little Ga. We found no measured thermodynamic level or formation energy of this defect in an amorphous film, so those and their trends with composition are unchecked. In crystalline ZnO, each method makes the vacancy deep, with no stable +1 charge, as is observed. Its filled level's depth there was 32% (1.0 eV) less than its absorption peak's energy in HSE06, which misses our bar of 0.8 eV, and 9 to 11% less in DD-PBE0 and HISS. With no bar set, 53 neutral vacancies' filled levels in amorphous InGaZnO₄ were compared with the mean optical depths of states in two sorts of transistor, which were put down to vacancies only by comparison with DFT. On average HSE06's were 17 and 31% too shallow, DD-PBE0's 36 and 13% too deep, and HISS's within 15%. HSE06's gap of amorphous InGaZnO₄ is 21% under measured ones, and DD-PBE0's and HISS's are 8 to 9% over."}, {"for": ["In:Sn:Zn = 1:1:1, in cells of 150 atoms, cooled at 30 K/ps"], "about": "Plane-wave PAW DFT, in periodic amorphous cells of 52 to 72 metal atoms that a learned potential quenched and r²SCAN relaxed. r²SCAN found the structures, and the hybrids are single points there. DD-PBE0 has 1/ε∞ of exact exchange, and HISS is a double range-separated hybrid. \"HSE06, relaxed\" is no single point, but has each structure converged again in HSE06. At each charge DFT relaxed starting structures about the site, and for a full shell that stayed there a learned potential proposed more. The lowest form at the site was taken, which needn't be the lowest in the cell. Where hops were searched, it then settled, step by step, into any lower minimum that it reaches with its electrons kept, either over less than 0.2 eV or, if that minimum is no hop away, by a way no higher than its lowest hop. Values are for the settled form unless they say otherwise. A vacancy lies at that O site of the perfect film which is left over when all O are matched to those by the least movement, so it can move while trapped electrons stay on some of the same metals. An ionised one often settles at another site, and its main level then includes that move. Annealing, which wasn't done, would let an ionised one find lower sites and the glass close up further about it, and so raise its levels. Where no other start held two electrons, some moved metals or an O by 1 to 3 Å to make room for them, and how fast such a form arises is unknown. A formation energy has the Fermi level at the conduction edge, counts O from ½O₂ and H from ½H₂ at rest, and has Kumagai and Oba's correction for a charge's images. A level (q/q′) is the Fermi level at which those charges tie. Levels are counted from the same method's conduction edge in the perfect cell, with its atoms at rest, so a negative one is in the gap and a positive one in the band. A site that has no such form, as one that traps nothing, has no value. Two sites of a cell that give the same values, as where they lead to one form, count once. The methods share their sites, so they can agree on a difference that is only the sites' scatter, and the margin is only about one standard error of a difference. A random sample of defects was repeated, across some tens of amorphous oxides of In or Sn with various other cations. From each method's conduction edge, 136 levels lay on average 0.53 eV higher in r²SCAN than in the RPA with G₀W₀'s edge, and 0.38 higher in HSE06 (20 and 14% of G₀W₀'s gap). DD-PBE0's and HISS's differed from the RPA's by 2 and 4% of it (root mean squares), though their gaps are 19 and 23% wider. None of those was a one-electron level, or that of a hydroxyl's own search. Shallow forms may ionise in a larger cell. Nothing that this method gives for defects in this film has been checked against measurements. Against six measured amorphous oxides with Sn or Mg, HSE06's gaps were on average 31% too narrow, and HISS's and DD-PBE0's 12 and 15% off (root mean squares). What follows is of the same method in oxides of In, Ga and Zn alone. We found no measured thermodynamic level or formation energy of this defect in an amorphous film, so those and their trends with composition are unchecked. In crystalline ZnO, each method makes the vacancy deep, with no stable +1 charge, as is observed. Its filled level's depth there was 32% (1.0 eV) less than its absorption peak's energy in HSE06, which misses our bar of 0.8 eV, and 9 to 11% less in DD-PBE0 and HISS. With no bar set, 53 neutral vacancies' filled levels in amorphous InGaZnO₄ were compared with the mean optical depths of states in two sorts of transistor, which were put down to vacancies only by comparison with DFT. On average HSE06's were 17 and 31% too shallow, DD-PBE0's 36 and 13% too deep, and HISS's within 15%. HSE06's gap of amorphous InGaZnO₄ is 21% under measured ones, and DD-PBE0's and HISS's are 8 to 9% over."}], "members": [{"member": "In:Ga:Zn = 1:1:1, in cells of 168 atoms, cooled at 10 K/ps", "note": "Over 62 of 64 sites, with a standard error of about 0.05. It leaves out any site whose level is buried in the valence band in one of these methods, and so may be too shallow. At 6 of those 62 sites it rests on a form that is shallow in r²SCAN, with a filled level over the conduction edge or within 0.3 eV of it, and half or more of such forms ionised in a larger cell.", "r²SCAN": -0.68, "HSE06": -1.27, "DD-PBE0": -2.11, "HISS": -1.77, "HSE06, relaxed": -1.36}, {"member": "In:Sn:Zn = 1:1:1, in cells of 150 atoms, cooled at 30 K/ps", "note": "Over 22 of 24 sites, with a standard error of about 0.07. It leaves out any site whose level is buried in the valence band in one of these methods, and so may be too shallow. At 10 of those 22 sites it rests on a form that is shallow in r²SCAN, with a filled level over the conduction edge or within 0.3 eV of it, and half or more of such forms ionised in a larger cell of an In–Ga–Zn oxide.", "r²SCAN": -0.35, "HSE06": -0.85, "DD-PBE0": -1.53, "HISS": -1.32, "HSE06, relaxed": -0.98}], "agreement": {"margin": 0.09, "all methods": {"on_each_member's_sign": {"agree": 2, "disagree": 0}, "on_each_pair's_order": {"agree": 1, "disagree": 0}}, "HSE06 against r²SCAN": {"on_each_member's_sign": {"agree": 2, "disagree": 0}, "on_each_pair's_order": {"agree": 1, "disagree": 0}, "mean_difference": -0.545, "mean_absolute_difference_as_percent_of_the_mean_size": 105.8, "mean_absolute_difference_in_changes_between_members_as_percent_of_their_mean_size": 27.3}, "DD-PBE0 against r²SCAN": {"on_each_member's_sign": {"agree": 2, "disagree": 0}, "on_each_pair's_order": {"agree": 1, "disagree": 0}, "mean_difference": -1.3, "mean_absolute_difference_as_percent_of_the_mean_size": 253.4, "mean_absolute_difference_in_changes_between_members_as_percent_of_their_mean_size": 75.8}, "HISS against r²SCAN": {"on_each_member's_sign": {"agree": 2, "disagree": 0}, "on_each_pair's_order": {"agree": 1, "disagree": 0}, "mean_difference": -1.03, "mean_absolute_difference_as_percent_of_the_mean_size": 200.0, "mean_absolute_difference_in_changes_between_members_as_percent_of_their_mean_size": 36.4}, "HSE06, relaxed against r²SCAN": {"on_each_member's_sign": {"agree": 2, "disagree": 0}, "on_each_pair's_order": {"agree": 1, "disagree": 0}, "mean_difference": -0.655, "mean_absolute_difference_as_percent_of_the_mean_size": 127.2, "mean_absolute_difference_in_changes_between_members_as_percent_of_their_mean_size": 15.2}}}, {"quantity": "the mean over sites of the barrier of the lowest hop found at charge +2 (the vacancy moves), in eV", "methods_and_checks": [{"for": ["In:Ga:Zn = 1:1:1, in cells of 168 atoms, cooled at 10 K/ps"], "about": "Plane-wave PAW DFT, in periodic amorphous cells of about 72 metal atoms that a learned potential quenched and r²SCAN relaxed. r²SCAN found the structures, and the hybrids are single points there. DD-PBE0 has 1/ε∞ of exact exchange, and HISS is a double range-separated hybrid. \"HSE06, relaxed\" is no single point, but has each structure converged again in HSE06. At each charge DFT relaxed starting structures about the site, and for a full shell that stayed there a learned potential proposed more. The lowest form at the site was taken, which needn't be the lowest in the cell. Where hops were searched, it then settled, step by step, into any lower minimum that it reaches with its electrons kept, either over less than 0.2 eV or, if that minimum is no hop away, by a way no higher than its lowest hop. Values are for the settled form unless they say otherwise. A vacancy lies at that O site of the perfect film which is left over when all O are matched to those by the least movement, so it can move while trapped electrons stay on some of the same metals. An ionised one often settles at another site, and its main level then includes that move. Annealing, which wasn't done, would let an ionised one find lower sites and the glass close up further about it, and so raise its levels. A hop moves an O or H by over 1.5 Å to another site, or changes what an H is bonded to. It keeps any trapped electrons at every minimum and saddle on its way, and in r²SCAN has a barrier back of at least 0.15 eV. Its barrier is r²SCAN's highest saddle over the start, with no zero-point energy or correction for images. Where it has several, those within 0.1 eV of that one were tested too, and some lower ones, as where its prefactor is large. Its rate adds the waiting time over any of them that lengthens the wait by a quarter or more in some method. An untested one may still be the slowest. A rate is along that one way, and counts no time in any minimum but the start. A hop's end may fall further. A single hop may be undone, so these aren't the activation energies of diffusion. A hop is a site's lowest of its sort in r²SCAN, even where the defect would sooner ionise. A site has no value where none of that sort was converged, and may have none where its search suggests a lower one, so those that have one needn't be typical. Nor has it one in a method in which the hop is shallow, with a filled level at its start or a counted saddle over the conduction edge or within 0.3 eV of it. Two sites of a cell that give the same values, as where they lead to one form, count once. The methods share their sites, so they can agree on a difference that is only the sites' scatter, and the margin is only about one standard error of a difference. Against the RPA at the same structures, 36 barriers of defects with H were on average 12% lower in r²SCAN, and 7 to 8% in HSE06 and DD-PBE0, while HISS's scattered by 12%. For 24 of bare vacancies, the root mean square difference was 5% in HSE06 and DD-PBE0, 10% in r²SCAN and 14% in HISS. Converged again in cells eight times as large, in r²SCAN at the lower cutoff, 61 barriers moved by 0.10 eV (root mean square; 12% of their mean), and most where the defect rearranges the film widely. Nine more had saddles whose filled level lay over r²SCAN's conduction edge or within 0.3 eV of it, and at least four of those ionised. Even with their electrons kept at the defect, the nine fell by 25% on average (17% in HSE06 at those structures), and two by over 75%. We found no measured barrier or rate that is known to be this defect's, so these values are unchecked. Models of films' anneals and transistors' drift that were built on like calculations have missed their tests against measurements."}, {"for": ["In:Sn:Zn = 1:1:1, in cells of 150 atoms, cooled at 30 K/ps"], "about": "Plane-wave PAW DFT, in periodic amorphous cells of 52 to 72 metal atoms that a learned potential quenched and r²SCAN relaxed. r²SCAN found the structures, and the hybrids are single points there. DD-PBE0 has 1/ε∞ of exact exchange, and HISS is a double range-separated hybrid. \"HSE06, relaxed\" is no single point, but has each structure converged again in HSE06. At each charge DFT relaxed starting structures about the site, and for a full shell that stayed there a learned potential proposed more. The lowest form at the site was taken, which needn't be the lowest in the cell. Where hops were searched, it then settled, step by step, into any lower minimum that it reaches with its electrons kept, either over less than 0.2 eV or, if that minimum is no hop away, by a way no higher than its lowest hop. Values are for the settled form unless they say otherwise. A vacancy lies at that O site of the perfect film which is left over when all O are matched to those by the least movement, so it can move while trapped electrons stay on some of the same metals. An ionised one often settles at another site, and its main level then includes that move. Annealing, which wasn't done, would let an ionised one find lower sites and the glass close up further about it, and so raise its levels. Where no other start held two electrons, some moved metals or an O by 1 to 3 Å to make room for them, and how fast such a form arises is unknown. A hop moves an O or H by over 1.5 Å to another site, or changes what an H is bonded to. It keeps any trapped electrons at every minimum and saddle on its way, and in r²SCAN has a barrier back of at least 0.15 eV. Its barrier is r²SCAN's highest saddle over the start, with no zero-point energy or correction for images. Where it has several, those within 0.1 eV of that one were tested too, and some lower ones, as where its prefactor is large. Its rate adds the waiting time over any of them that lengthens the wait by a quarter or more in some method. An untested one may still be the slowest. A rate is along that one way, and counts no time in any minimum but the start. A hop's end may fall further. A single hop may be undone, so these aren't the activation energies of diffusion. A hop is a site's lowest of its sort in r²SCAN, even where the defect would sooner ionise. A site has no value where none of that sort was converged, and may have none where its search suggests a lower one, so those that have one needn't be typical. Nor has it one in a method in which the hop is shallow, with a filled level at its start or a counted saddle over the conduction edge or within 0.3 eV of it. Two sites of a cell that give the same values, as where they lead to one form, count once. The methods share their sites, so they can agree on a difference that is only the sites' scatter, and the margin is only about one standard error of a difference. A random sample of defects was repeated, across some tens of amorphous oxides of In or Sn with various other cations. Against the RPA at the same structures, 227 barriers differed by 14% of their mean in r²SCAN, 8% in HSE06, 7% in DD-PBE0 and 18% in HISS (root mean squares). On average r²SCAN's were 7% lower, and HISS's 7% higher. The following tests are of the same methods in amorphous In–Ga–Zn oxides, and not in this film. Converged again in cells eight times as large, in r²SCAN at the lower cutoff, 61 barriers moved by 0.10 eV (root mean square; 12% of their mean), and most where the defect rearranges the film widely. Nine more had saddles whose filled level lay over r²SCAN's conduction edge or within 0.3 eV of it, and at least four of those ionised. Even with their electrons kept at the defect, the nine fell by 25% on average (17% in HSE06 at those structures), and two by over 75%. Nothing that this method gives for defects in this film has been checked against measurements. Against six measured amorphous oxides with Sn or Mg, HSE06's gaps were on average 31% too narrow, and HISS's and DD-PBE0's 12 and 15% off (root mean squares). What follows is of the same method in oxides of In, Ga and Zn alone. We found no measured barrier or rate that is known to be this defect's, so these values are unchecked. Models of films' anneals and transistors' drift that were built on like calculations have missed their tests against measurements."}], "members": [{"member": "In:Ga:Zn = 1:1:1, in cells of 168 atoms, cooled at 10 K/ps", "note": "Over 58 of 64 sites, with a standard error of about 0.04.", "r²SCAN": 0.58, "HSE06": 0.61, "DD-PBE0": 0.63, "HISS": 0.67, "HSE06, relaxed": 0.61}, {"member": "In:Sn:Zn = 1:1:1, in cells of 150 atoms, cooled at 30 K/ps", "note": "Over 22 of 24 sites, with a standard error of about 0.07.", "r²SCAN": 0.57, "HSE06": 0.6, "DD-PBE0": 0.6, "HISS": 0.67, "HSE06, relaxed": 0.6}], "agreement": {"margin": 0.1, "all methods": {"on_each_member's_sign": {"agree": 2, "disagree": 0}, "on_each_pair's_order": {"agree": 0, "disagree": 0, "too_close_to_tell": 1}}, "HSE06 against r²SCAN": {"on_each_member's_sign": {"agree": 2, "disagree": 0}, "on_each_pair's_order": {"agree": 0, "disagree": 0, "too_close_to_tell": 1}, "mean_difference": 0.03, "mean_absolute_difference_as_percent_of_the_mean_size": 5.2, "mean_absolute_difference_in_changes_between_members_as_percent_of_their_mean_size": null}, "DD-PBE0 against r²SCAN": {"on_each_member's_sign": {"agree": 2, "disagree": 0}, "on_each_pair's_order": {"agree": 0, "disagree": 0, "too_close_to_tell": 1}, "mean_difference": 0.04, "mean_absolute_difference_as_percent_of_the_mean_size": 7.0, "mean_absolute_difference_in_changes_between_members_as_percent_of_their_mean_size": null}, "HISS against r²SCAN": {"on_each_member's_sign": {"agree": 2, "disagree": 0}, "on_each_pair's_order": {"agree": 0, "disagree": 0, "too_close_to_tell": 1}, "mean_difference": 0.095, "mean_absolute_difference_as_percent_of_the_mean_size": 16.5, "mean_absolute_difference_in_changes_between_members_as_percent_of_their_mean_size": null}, "HSE06, relaxed against r²SCAN": {"on_each_member's_sign": {"agree": 2, "disagree": 0}, "on_each_pair's_order": {"agree": 0, "disagree": 0, "too_close_to_tell": 1}, "mean_difference": 0.03, "mean_absolute_difference_as_percent_of_the_mean_size": 5.2, "mean_absolute_difference_in_changes_between_members_as_percent_of_their_mean_size": null}}}, {"quantity": "the mean over sites of log10 of the rate per second of the lowest hop found at charge +2 (the vacancy moves), at 400 °C", "methods_and_checks": [{"for": ["In:Ga:Zn = 1:1:1, in cells of 168 atoms, cooled at 10 K/ps"], "about": "Plane-wave PAW DFT, in periodic amorphous cells of about 72 metal atoms that a learned potential quenched and r²SCAN relaxed. r²SCAN found the structures, and the hybrids are single points there. DD-PBE0 has 1/ε∞ of exact exchange, and HISS is a double range-separated hybrid. \"HSE06, relaxed\" is no single point, but has each structure converged again in HSE06. At each charge DFT relaxed starting structures about the site, and for a full shell that stayed there a learned potential proposed more. The lowest form at the site was taken, which needn't be the lowest in the cell. Where hops were searched, it then settled, step by step, into any lower minimum that it reaches with its electrons kept, either over less than 0.2 eV or, if that minimum is no hop away, by a way no higher than its lowest hop. Values are for the settled form unless they say otherwise. A vacancy lies at that O site of the perfect film which is left over when all O are matched to those by the least movement, so it can move while trapped electrons stay on some of the same metals. An ionised one often settles at another site, and its main level then includes that move. Annealing, which wasn't done, would let an ionised one find lower sites and the glass close up further about it, and so raise its levels. A hop moves an O or H by over 1.5 Å to another site, or changes what an H is bonded to. It keeps any trapped electrons at every minimum and saddle on its way, and in r²SCAN has a barrier back of at least 0.15 eV. Its barrier is r²SCAN's highest saddle over the start, with no zero-point energy or correction for images. Where it has several, those within 0.1 eV of that one were tested too, and some lower ones, as where its prefactor is large. Its rate adds the waiting time over any of them that lengthens the wait by a quarter or more in some method. An untested one may still be the slowest. A rate is along that one way, and counts no time in any minimum but the start. A hop's end may fall further. A single hop may be undone, so these aren't the activation energies of diffusion. A hop is a site's lowest of its sort in r²SCAN, even where the defect would sooner ionise. A site has no value where none of that sort was converged, and may have none where its search suggests a lower one, so those that have one needn't be typical. Nor has it one in a method in which the hop is shallow, with a filled level at its start or a counted saddle over the conduction edge or within 0.3 eV of it. Rates are from harmonic transition-state theory with quantum modes and no thermal expansion, times Skodje and Truhlar's tunnelling factor for a parabolic barrier. A prefactor is one saddle's rate divided by exp(−barrier/kT), so it includes the zero-point energy, which the barrier leaves out. Every method's rate has r²SCAN's prefactor, in which any other mode within 15 cm⁻¹ of zero counts as 15. Two sites of a cell that give the same values, as where they lead to one form, count once. The methods share their sites, so they can agree on a difference that is only the sites' scatter, and the margin is only about one standard error of a difference. Against the RPA at the same structures, 36 barriers of defects with H were on average 12% lower in r²SCAN, and 7 to 8% in HSE06 and DD-PBE0, while HISS's scattered by 12%. For 24 of bare vacancies, the root mean square difference was 5% in HSE06 and DD-PBE0, 10% in r²SCAN and 14% in HISS. Converged again in cells eight times as large, in r²SCAN at the lower cutoff, 61 barriers moved by 0.10 eV (root mean square; 12% of their mean), and most where the defect rearranges the film widely. Nine more had saddles whose filled level lay over r²SCAN's conduction edge or within 0.3 eV of it, and at least four of those ionised. Even with their electrons kept at the defect, the nine fell by 25% on average (17% in HSE06 at those structures), and two by over 75%. We found no measured barrier or rate that is known to be this defect's, so these values are unchecked. Models of films' anneals and transistors' drift that were built on like calculations have missed their tests against measurements."}, {"for": ["In:Sn:Zn = 1:1:1, in cells of 150 atoms, cooled at 30 K/ps"], "about": "Plane-wave PAW DFT, in periodic amorphous cells of 52 to 72 metal atoms that a learned potential quenched and r²SCAN relaxed. r²SCAN found the structures, and the hybrids are single points there. DD-PBE0 has 1/ε∞ of exact exchange, and HISS is a double range-separated hybrid. \"HSE06, relaxed\" is no single point, but has each structure converged again in HSE06. At each charge DFT relaxed starting structures about the site, and for a full shell that stayed there a learned potential proposed more. The lowest form at the site was taken, which needn't be the lowest in the cell. Where hops were searched, it then settled, step by step, into any lower minimum that it reaches with its electrons kept, either over less than 0.2 eV or, if that minimum is no hop away, by a way no higher than its lowest hop. Values are for the settled form unless they say otherwise. A vacancy lies at that O site of the perfect film which is left over when all O are matched to those by the least movement, so it can move while trapped electrons stay on some of the same metals. An ionised one often settles at another site, and its main level then includes that move. Annealing, which wasn't done, would let an ionised one find lower sites and the glass close up further about it, and so raise its levels. Where no other start held two electrons, some moved metals or an O by 1 to 3 Å to make room for them, and how fast such a form arises is unknown. A hop moves an O or H by over 1.5 Å to another site, or changes what an H is bonded to. It keeps any trapped electrons at every minimum and saddle on its way, and in r²SCAN has a barrier back of at least 0.15 eV. Its barrier is r²SCAN's highest saddle over the start, with no zero-point energy or correction for images. Where it has several, those within 0.1 eV of that one were tested too, and some lower ones, as where its prefactor is large. Its rate adds the waiting time over any of them that lengthens the wait by a quarter or more in some method. An untested one may still be the slowest. A rate is along that one way, and counts no time in any minimum but the start. A hop's end may fall further. A single hop may be undone, so these aren't the activation energies of diffusion. A hop is a site's lowest of its sort in r²SCAN, even where the defect would sooner ionise. A site has no value where none of that sort was converged, and may have none where its search suggests a lower one, so those that have one needn't be typical. Nor has it one in a method in which the hop is shallow, with a filled level at its start or a counted saddle over the conduction edge or within 0.3 eV of it. Rates are from harmonic transition-state theory with quantum modes and no thermal expansion, times Skodje and Truhlar's tunnelling factor for a parabolic barrier. A prefactor is one saddle's rate divided by exp(−barrier/kT), so it includes the zero-point energy, which the barrier leaves out. Every method's rate has r²SCAN's prefactor, in which any other mode within 15 cm⁻¹ of zero counts as 15. Two sites of a cell that give the same values, as where they lead to one form, count once. The methods share their sites, so they can agree on a difference that is only the sites' scatter, and the margin is only about one standard error of a difference. A random sample of defects was repeated, across some tens of amorphous oxides of In or Sn with various other cations. Against the RPA at the same structures, 227 barriers differed by 14% of their mean in r²SCAN, 8% in HSE06, 7% in DD-PBE0 and 18% in HISS (root mean squares). On average r²SCAN's were 7% lower, and HISS's 7% higher. The following tests are of the same methods in amorphous In–Ga–Zn oxides, and not in this film. Converged again in cells eight times as large, in r²SCAN at the lower cutoff, 61 barriers moved by 0.10 eV (root mean square; 12% of their mean), and most where the defect rearranges the film widely. Nine more had saddles whose filled level lay over r²SCAN's conduction edge or within 0.3 eV of it, and at least four of those ionised. Even with their electrons kept at the defect, the nine fell by 25% on average (17% in HSE06 at those structures), and two by over 75%. Nothing that this method gives for defects in this film has been checked against measurements. Against six measured amorphous oxides with Sn or Mg, HSE06's gaps were on average 31% too narrow, and HISS's and DD-PBE0's 12 and 15% off (root mean squares). What follows is of the same method in oxides of In, Ga and Zn alone. We found no measured barrier or rate that is known to be this defect's, so these values are unchecked. Models of films' anneals and transistors' drift that were built on like calculations have missed their tests against measurements."}], "members": [{"member": "In:Ga:Zn = 1:1:1, in cells of 168 atoms, cooled at 10 K/ps", "note": "Over 58 of 64 sites, with a standard error of about 0.24. At 1 of the 64 sites the hop is too fast for the theory in some method, and the mean takes its formula's rate all the same, up to kT/h.", "r²SCAN": 8.7, "HSE06": 8.5, "DD-PBE0": 8.4, "HISS": 8.0, "HSE06, relaxed": 8.5}, {"member": "In:Sn:Zn = 1:1:1, in cells of 150 atoms, cooled at 30 K/ps", "note": "Over 22 of 24 sites, with a standard error of about 0.50.", "r²SCAN": 8.7, "HSE06": 8.5, "DD-PBE0": 8.5, "HISS": 8.1, "HSE06, relaxed": 8.5}], "agreement": {"margin": 0.71, "all methods": {"on_each_member's_sign": {"agree": 2, "disagree": 0}, "on_each_pair's_order": {"agree": 0, "disagree": 0, "too_close_to_tell": 1}}, "HSE06 against r²SCAN": {"on_each_member's_sign": {"agree": 2, "disagree": 0}, "on_each_pair's_order": {"agree": 0, "disagree": 0, "too_close_to_tell": 1}, "mean_difference": -0.2, "mean_absolute_difference_as_percent_of_the_mean_size": 2.3, "mean_absolute_difference_in_changes_between_members_as_percent_of_their_mean_size": null}, "DD-PBE0 against r²SCAN": {"on_each_member's_sign": {"agree": 2, "disagree": 0}, "on_each_pair's_order": {"agree": 0, "disagree": 0, "too_close_to_tell": 1}, "mean_difference": -0.25, "mean_absolute_difference_as_percent_of_the_mean_size": 2.9, "mean_absolute_difference_in_changes_between_members_as_percent_of_their_mean_size": null}, "HISS against r²SCAN": {"on_each_member's_sign": {"agree": 2, "disagree": 0}, "on_each_pair's_order": {"agree": 0, "disagree": 0, "too_close_to_tell": 1}, "mean_difference": -0.65, "mean_absolute_difference_as_percent_of_the_mean_size": 7.5, "mean_absolute_difference_in_changes_between_members_as_percent_of_their_mean_size": null}, "HSE06, relaxed against r²SCAN": {"on_each_member's_sign": {"agree": 2, "disagree": 0}, "on_each_pair's_order": {"agree": 0, "disagree": 0, "too_close_to_tell": 1}, "mean_difference": -0.2, "mean_absolute_difference_as_percent_of_the_mean_size": 2.3, "mean_absolute_difference_in_changes_between_members_as_percent_of_their_mean_size": null}}}, {"quantity": "the mean over sites of the barrier of the lowest hop found at charge 0 (the vacancy moves), in eV", "methods_and_checks": [{"for": ["In:Ga:Zn = 1:1:1, in cells of 168 atoms, cooled at 10 K/ps"], "about": "Plane-wave PAW DFT, in periodic amorphous cells of about 72 metal atoms that a learned potential quenched and r²SCAN relaxed. r²SCAN found the structures, and the hybrids are single points there. DD-PBE0 has 1/ε∞ of exact exchange, and HISS is a double range-separated hybrid. \"HSE06, relaxed\" is no single point, but has each structure converged again in HSE06. At each charge DFT relaxed starting structures about the site, and for a full shell that stayed there a learned potential proposed more. The lowest form at the site was taken, which needn't be the lowest in the cell. Where hops were searched, it then settled, step by step, into any lower minimum that it reaches with its electrons kept, either over less than 0.2 eV or, if that minimum is no hop away, by a way no higher than its lowest hop. Values are for the settled form unless they say otherwise. A vacancy lies at that O site of the perfect film which is left over when all O are matched to those by the least movement, so it can move while trapped electrons stay on some of the same metals. An ionised one often settles at another site, and its main level then includes that move. Annealing, which wasn't done, would let an ionised one find lower sites and the glass close up further about it, and so raise its levels. A hop moves an O or H by over 1.5 Å to another site, or changes what an H is bonded to. It keeps any trapped electrons at every minimum and saddle on its way, and in r²SCAN has a barrier back of at least 0.15 eV. Its barrier is r²SCAN's highest saddle over the start, with no zero-point energy or correction for images. Where it has several, those within 0.1 eV of that one were tested too, and some lower ones, as where its prefactor is large. Its rate adds the waiting time over any of them that lengthens the wait by a quarter or more in some method. An untested one may still be the slowest. A rate is along that one way, and counts no time in any minimum but the start. A hop's end may fall further. A single hop may be undone, so these aren't the activation energies of diffusion. A hop is a site's lowest of its sort in r²SCAN, even where the defect would sooner ionise. A site has no value where none of that sort was converged, and may have none where its search suggests a lower one, so those that have one needn't be typical. Nor has it one in a method in which the hop is shallow, with a filled level at its start or a counted saddle over the conduction edge or within 0.3 eV of it. Two sites of a cell that give the same values, as where they lead to one form, count once. The methods share their sites, so they can agree on a difference that is only the sites' scatter, and the margin is only about one standard error of a difference. Against the RPA at the same structures, 36 barriers of defects with H were on average 12% lower in r²SCAN, and 7 to 8% in HSE06 and DD-PBE0, while HISS's scattered by 12%. For 24 of bare vacancies, the root mean square difference was 5% in HSE06 and DD-PBE0, 10% in r²SCAN and 14% in HISS. Converged again in cells eight times as large, in r²SCAN at the lower cutoff, 61 barriers moved by 0.10 eV (root mean square; 12% of their mean), and most where the defect rearranges the film widely. Nine more had saddles whose filled level lay over r²SCAN's conduction edge or within 0.3 eV of it, and at least four of those ionised. Even with their electrons kept at the defect, the nine fell by 25% on average (17% in HSE06 at those structures), and two by over 75%. We found no measured barrier or rate that is known to be this defect's, so these values are unchecked. Models of films' anneals and transistors' drift that were built on like calculations have missed their tests against measurements."}, {"for": ["In:Sn:Zn = 1:1:1, in cells of 150 atoms, cooled at 30 K/ps"], "about": "Plane-wave PAW DFT, in periodic amorphous cells of 52 to 72 metal atoms that a learned potential quenched and r²SCAN relaxed. r²SCAN found the structures, and the hybrids are single points there. DD-PBE0 has 1/ε∞ of exact exchange, and HISS is a double range-separated hybrid. \"HSE06, relaxed\" is no single point, but has each structure converged again in HSE06. At each charge DFT relaxed starting structures about the site, and for a full shell that stayed there a learned potential proposed more. The lowest form at the site was taken, which needn't be the lowest in the cell. Where hops were searched, it then settled, step by step, into any lower minimum that it reaches with its electrons kept, either over less than 0.2 eV or, if that minimum is no hop away, by a way no higher than its lowest hop. Values are for the settled form unless they say otherwise. A vacancy lies at that O site of the perfect film which is left over when all O are matched to those by the least movement, so it can move while trapped electrons stay on some of the same metals. An ionised one often settles at another site, and its main level then includes that move. Annealing, which wasn't done, would let an ionised one find lower sites and the glass close up further about it, and so raise its levels. Where no other start held two electrons, some moved metals or an O by 1 to 3 Å to make room for them, and how fast such a form arises is unknown. A hop moves an O or H by over 1.5 Å to another site, or changes what an H is bonded to. It keeps any trapped electrons at every minimum and saddle on its way, and in r²SCAN has a barrier back of at least 0.15 eV. Its barrier is r²SCAN's highest saddle over the start, with no zero-point energy or correction for images. Where it has several, those within 0.1 eV of that one were tested too, and some lower ones, as where its prefactor is large. Its rate adds the waiting time over any of them that lengthens the wait by a quarter or more in some method. An untested one may still be the slowest. A rate is along that one way, and counts no time in any minimum but the start. A hop's end may fall further. A single hop may be undone, so these aren't the activation energies of diffusion. A hop is a site's lowest of its sort in r²SCAN, even where the defect would sooner ionise. A site has no value where none of that sort was converged, and may have none where its search suggests a lower one, so those that have one needn't be typical. Nor has it one in a method in which the hop is shallow, with a filled level at its start or a counted saddle over the conduction edge or within 0.3 eV of it. Two sites of a cell that give the same values, as where they lead to one form, count once. The methods share their sites, so they can agree on a difference that is only the sites' scatter, and the margin is only about one standard error of a difference. A random sample of defects was repeated, across some tens of amorphous oxides of In or Sn with various other cations. Against the RPA at the same structures, 227 barriers differed by 14% of their mean in r²SCAN, 8% in HSE06, 7% in DD-PBE0 and 18% in HISS (root mean squares). On average r²SCAN's were 7% lower, and HISS's 7% higher. The following tests are of the same methods in amorphous In–Ga–Zn oxides, and not in this film. Converged again in cells eight times as large, in r²SCAN at the lower cutoff, 61 barriers moved by 0.10 eV (root mean square; 12% of their mean), and most where the defect rearranges the film widely. Nine more had saddles whose filled level lay over r²SCAN's conduction edge or within 0.3 eV of it, and at least four of those ionised. Even with their electrons kept at the defect, the nine fell by 25% on average (17% in HSE06 at those structures), and two by over 75%. Nothing that this method gives for defects in this film has been checked against measurements. Against six measured amorphous oxides with Sn or Mg, HSE06's gaps were on average 31% too narrow, and HISS's and DD-PBE0's 12 and 15% off (root mean squares). What follows is of the same method in oxides of In, Ga and Zn alone. We found no measured barrier or rate that is known to be this defect's, so these values are unchecked. Models of films' anneals and transistors' drift that were built on like calculations have missed their tests against measurements."}], "members": [{"member": "In:Ga:Zn = 1:1:1, in cells of 168 atoms, cooled at 10 K/ps", "note": "Over 44 of 64 sites, with a standard error of about 0.10. In r²SCAN the defect would probably ionise first at 38 of them, and the hop is shallow at 34 of them, where a larger cell would probably lower its barrier.", "DD-PBE0": 1.75}, {"member": "In:Sn:Zn = 1:1:1, in cells of 150 atoms, cooled at 30 K/ps", "note": "Over 9 of 24 sites, with a standard error of about 0.26. In r²SCAN the defect would probably ionise first at 9 of them, and the hop is shallow at 6 of them, where a larger cell would probably lower its barrier.", "DD-PBE0": 1.57, "HISS": 1.81}]}, {"quantity": "the mean over sites of log10 of the rate per second of the lowest hop found at charge 0 (the vacancy moves), at 400 °C", "methods_and_checks": [{"for": ["In:Ga:Zn = 1:1:1, in cells of 168 atoms, cooled at 10 K/ps"], "about": "Plane-wave PAW DFT, in periodic amorphous cells of about 72 metal atoms that a learned potential quenched and r²SCAN relaxed. r²SCAN found the structures, and the hybrids are single points there. DD-PBE0 has 1/ε∞ of exact exchange, and HISS is a double range-separated hybrid. \"HSE06, relaxed\" is no single point, but has each structure converged again in HSE06. At each charge DFT relaxed starting structures about the site, and for a full shell that stayed there a learned potential proposed more. The lowest form at the site was taken, which needn't be the lowest in the cell. Where hops were searched, it then settled, step by step, into any lower minimum that it reaches with its electrons kept, either over less than 0.2 eV or, if that minimum is no hop away, by a way no higher than its lowest hop. Values are for the settled form unless they say otherwise. A vacancy lies at that O site of the perfect film which is left over when all O are matched to those by the least movement, so it can move while trapped electrons stay on some of the same metals. An ionised one often settles at another site, and its main level then includes that move. Annealing, which wasn't done, would let an ionised one find lower sites and the glass close up further about it, and so raise its levels. A hop moves an O or H by over 1.5 Å to another site, or changes what an H is bonded to. It keeps any trapped electrons at every minimum and saddle on its way, and in r²SCAN has a barrier back of at least 0.15 eV. Its barrier is r²SCAN's highest saddle over the start, with no zero-point energy or correction for images. Where it has several, those within 0.1 eV of that one were tested too, and some lower ones, as where its prefactor is large. Its rate adds the waiting time over any of them that lengthens the wait by a quarter or more in some method. An untested one may still be the slowest. A rate is along that one way, and counts no time in any minimum but the start. A hop's end may fall further. A single hop may be undone, so these aren't the activation energies of diffusion. A hop is a site's lowest of its sort in r²SCAN, even where the defect would sooner ionise. A site has no value where none of that sort was converged, and may have none where its search suggests a lower one, so those that have one needn't be typical. Nor has it one in a method in which the hop is shallow, with a filled level at its start or a counted saddle over the conduction edge or within 0.3 eV of it. Rates are from harmonic transition-state theory with quantum modes and no thermal expansion, times Skodje and Truhlar's tunnelling factor for a parabolic barrier. A prefactor is one saddle's rate divided by exp(−barrier/kT), so it includes the zero-point energy, which the barrier leaves out. Every method's rate has r²SCAN's prefactor, in which any other mode within 15 cm⁻¹ of zero counts as 15. Two sites of a cell that give the same values, as where they lead to one form, count once. The methods share their sites, so they can agree on a difference that is only the sites' scatter, and the margin is only about one standard error of a difference. Against the RPA at the same structures, 36 barriers of defects with H were on average 12% lower in r²SCAN, and 7 to 8% in HSE06 and DD-PBE0, while HISS's scattered by 12%. For 24 of bare vacancies, the root mean square difference was 5% in HSE06 and DD-PBE0, 10% in r²SCAN and 14% in HISS. Converged again in cells eight times as large, in r²SCAN at the lower cutoff, 61 barriers moved by 0.10 eV (root mean square; 12% of their mean), and most where the defect rearranges the film widely. Nine more had saddles whose filled level lay over r²SCAN's conduction edge or within 0.3 eV of it, and at least four of those ionised. Even with their electrons kept at the defect, the nine fell by 25% on average (17% in HSE06 at those structures), and two by over 75%. We found no measured barrier or rate that is known to be this defect's, so these values are unchecked. Models of films' anneals and transistors' drift that were built on like calculations have missed their tests against measurements."}, {"for": ["In:Sn:Zn = 1:1:1, in cells of 150 atoms, cooled at 30 K/ps"], "about": "Plane-wave PAW DFT, in periodic amorphous cells of 52 to 72 metal atoms that a learned potential quenched and r²SCAN relaxed. r²SCAN found the structures, and the hybrids are single points there. DD-PBE0 has 1/ε∞ of exact exchange, and HISS is a double range-separated hybrid. \"HSE06, relaxed\" is no single point, but has each structure converged again in HSE06. At each charge DFT relaxed starting structures about the site, and for a full shell that stayed there a learned potential proposed more. The lowest form at the site was taken, which needn't be the lowest in the cell. Where hops were searched, it then settled, step by step, into any lower minimum that it reaches with its electrons kept, either over less than 0.2 eV or, if that minimum is no hop away, by a way no higher than its lowest hop. Values are for the settled form unless they say otherwise. A vacancy lies at that O site of the perfect film which is left over when all O are matched to those by the least movement, so it can move while trapped electrons stay on some of the same metals. An ionised one often settles at another site, and its main level then includes that move. Annealing, which wasn't done, would let an ionised one find lower sites and the glass close up further about it, and so raise its levels. Where no other start held two electrons, some moved metals or an O by 1 to 3 Å to make room for them, and how fast such a form arises is unknown. A hop moves an O or H by over 1.5 Å to another site, or changes what an H is bonded to. It keeps any trapped electrons at every minimum and saddle on its way, and in r²SCAN has a barrier back of at least 0.15 eV. Its barrier is r²SCAN's highest saddle over the start, with no zero-point energy or correction for images. Where it has several, those within 0.1 eV of that one were tested too, and some lower ones, as where its prefactor is large. Its rate adds the waiting time over any of them that lengthens the wait by a quarter or more in some method. An untested one may still be the slowest. A rate is along that one way, and counts no time in any minimum but the start. A hop's end may fall further. A single hop may be undone, so these aren't the activation energies of diffusion. A hop is a site's lowest of its sort in r²SCAN, even where the defect would sooner ionise. A site has no value where none of that sort was converged, and may have none where its search suggests a lower one, so those that have one needn't be typical. Nor has it one in a method in which the hop is shallow, with a filled level at its start or a counted saddle over the conduction edge or within 0.3 eV of it. Rates are from harmonic transition-state theory with quantum modes and no thermal expansion, times Skodje and Truhlar's tunnelling factor for a parabolic barrier. A prefactor is one saddle's rate divided by exp(−barrier/kT), so it includes the zero-point energy, which the barrier leaves out. Every method's rate has r²SCAN's prefactor, in which any other mode within 15 cm⁻¹ of zero counts as 15. Two sites of a cell that give the same values, as where they lead to one form, count once. The methods share their sites, so they can agree on a difference that is only the sites' scatter, and the margin is only about one standard error of a difference. A random sample of defects was repeated, across some tens of amorphous oxides of In or Sn with various other cations. Against the RPA at the same structures, 227 barriers differed by 14% of their mean in r²SCAN, 8% in HSE06, 7% in DD-PBE0 and 18% in HISS (root mean squares). On average r²SCAN's were 7% lower, and HISS's 7% higher. The following tests are of the same methods in amorphous In–Ga–Zn oxides, and not in this film. Converged again in cells eight times as large, in r²SCAN at the lower cutoff, 61 barriers moved by 0.10 eV (root mean square; 12% of their mean), and most where the defect rearranges the film widely. Nine more had saddles whose filled level lay over r²SCAN's conduction edge or within 0.3 eV of it, and at least four of those ionised. Even with their electrons kept at the defect, the nine fell by 25% on average (17% in HSE06 at those structures), and two by over 75%. Nothing that this method gives for defects in this film has been checked against measurements. Against six measured amorphous oxides with Sn or Mg, HSE06's gaps were on average 31% too narrow, and HISS's and DD-PBE0's 12 and 15% off (root mean squares). What follows is of the same method in oxides of In, Ga and Zn alone. We found no measured barrier or rate that is known to be this defect's, so these values are unchecked. Models of films' anneals and transistors' drift that were built on like calculations have missed their tests against measurements."}], "members": [{"member": "In:Ga:Zn = 1:1:1, in cells of 168 atoms, cooled at 10 K/ps", "note": "Over 44 of 64 sites, with a standard error of about 0.66. In r²SCAN the defect would probably ionise first at 38 of them, and the hop is shallow at 34 of them, where a larger cell would probably lower its barrier.", "DD-PBE0": 0.7}, {"member": "In:Sn:Zn = 1:1:1, in cells of 150 atoms, cooled at 30 K/ps", "note": "Over 9 of 24 sites, with a standard error of about 1.77. In r²SCAN the defect would probably ionise first at 9 of them, and the hop is shallow at 6 of them, where a larger cell would probably lower its barrier.", "DD-PBE0": 2.1, "HISS": 0.3}]}]}